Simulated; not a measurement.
{"defect": "a vacancy of O", "passivant": "S", "place": "1.8 Å into the amorphous La₂O₃ from interface 1, amorphous La₂O₃ under amorphous SiO₂", "stack": "amorphous La₂O₃ on amorphous SiO₂", "series": ["the passivants of one O vacancy (at O45, a vacancy of O) in a stack of amorphous La₂O₃ on amorphous SiO₂, by the passivant"], "model": "The clean cell has 195 atoms and is 11.0 × 11.0 Å in the plane. It repeats 13 Å of amorphous La₂O₃ and 13 Å of amorphous SiO₂, with no vacuum. The periodic stack has 13 Å of amorphous La₂O₃ and 13 Å of amorphous SiO₂, with two abrupt interfaces and no hydrogen. Both glasses were melted and quenched together, with walls to keep their cations from mixing, on the learned potential NEP89, and then annealed on the learned potential PET-MAD, while a restraint kept the layers from polarising along the normal. This one was chosen from 8 that r²SCAN relaxed, by their energies, gaps, built-in fields and odd coordinations. r²SCAN aged it by keeping whichever of 280 local disturbances lowered it, and relaxed its atoms and its period at a fixed area. It is one model of many possible local structures.", "method": "Plane-wave PAW DFT in our DFT code, with waves that fade out about a cutoff of 510 eV and end at 561, the one k-point (¼, ¼, ¼) and 0.01 eV of Gaussian smearing. The meta-GGA r²SCAN and the screened hybrid HSE06 each relaxed all the atoms, at a fixed lattice. The learned potential PET-MAD, which knows no charge, relaxed 40 starts of the bare defect and 40 with the passivant, and proposed their forms. Rough neutral single points, and then the relaxed states' orbitals, suggested which charges could be stable with the Fermi level between about -0.2 and 5.0 eV on HSE06's scale below. No charge past ±4 was tried, nor past ±2 in a cell that differs from the clean one only by an O atom or an added H. This case is an exception, as its search went on to +6. r²SCAN relaxed the likeliest forms, and any that were built by rule, with the charge +2, +1, 0 or −1 when bare and +6, +5, +4, +3, +2, +1, 0, −1 or −2 with the passivant. In each charge that the bare defect or the passivated one held, it also relaxed any new form among the lowest two that another learned potential found from those forms and 32 or more distortions. For the bare and the passivated defect that search had two rounds, whose starts and forms are counted together, repeats included. The second had more and other distortions, and handed up to twice as many forms to r²SCAN. In the end, in the model of the images, one Gaussian and its dipole were replaced, unless that gave a lower energy, by three Gaussian charges of either sign, at the defect's centre and 4 Å above and below it, which add up to its own and are fitted to the far atoms' potential. The forms were then ranked again. HSE06 relaxed the lowest of them, and further starts. Each charge's lowest state was then solved again with a free spin and a search for lower electronic states. A charge counts only if it stays at the defect, and its periodic images are removed by this study's own solution of Komsa and Pasquarello's model for layered dielectrics. The single points are only of the charges that HSE06 holds. So small a cell can't show a shallow level. A layer's band edges are calculated apart, in the same functional on a k-mesh, and lined up by the potential at its inner atoms. They are the bulk material's, and lack a thin layer's confinement, though a monolayer's are those of the lone sheet. A crystal's have r²SCAN's shift from spin–orbit coupling, which nothing else has, and a glass's lie in the tails of its bands. No energy has vibrations or temperature.", "known_errors": "Against 10 measured activation energies of H₂'s reaction with dangling bonds and of the H's loss, with zero-point terms, HSE06 was 0.35 eV off on average (16% of their size). That missed our marks, but beat predicting no change between like cases. The others' mean misses were: HISS 0.36 eV (17%), r²SCAN 0.39 eV (18%). At the Si and Ge of a channel, its barriers counted from H₂ in the gas were on average 0.33 eV too low (21%), and its energies to free an H atom 0.48 eV too high (18%). Some of the measured barriers count from H₂ dissolved in the oxide, which could move that first error by 0.1 eV (6%) either way. Those are all in Si, SiGe, SiC or SiO₂, and no other material's, passivant's or step's energy was checked. r²SCAN's anharmonic X–H stretches were on average 2.6% from 12 measured ones, some of them on free surfaces. That failed our check, as it did no better between like cases than predicting no change. Against 10 measured levels of dangling bonds at Si and SiC under SiO₂, HSE06 was 0.58 eV off on average (28% of the gap). That failed our check, as it did no better between like cases than predicting no change. On Si its +1/0 levels were on average 0.31 eV too low (28%), and its 0/−1 levels 0.13 eV too high (12%). On SiC those of a C adatom over a second-layer C, which may not be the measured centre, were 2.01 eV too high (62%). Against 46 measured levels of main-group defects in bulk crystals, placed in the middle of such stacks' channels, HSE06 gave a value for 43, and was 0.13 eV off on average (7% of the gap). That missed our marks, but beat predicting no change between like cases. Against 24 measured levels of transition metals placed likewise, HSE06 was 0.18 eV off on average (13% of the gap). That passed our check. Against 9 measured levels in insulators, which are less surely assigned, HSE06 gave a value for 7, and was 0.54 eV off on average (8% of the insulator's calculated gap), mostly too low. That missed our marks, but beat predicting no change between like cases. Against 36 measured valence offsets at insulators, HSE06 was 0.73 eV off on average (36% of their size), mostly too low. That missed our marks, but beat predicting no change between like cases. HSE06's isotropic hyperfine couplings were a median of 22% from 9 measured ones. That missed our marks, but beat predicting no change between like cases. A 4×4 k-mesh moved r²SCAN's formation energies of seven defects by up to 0.03 eV (about 1%) in a stack on Si that is 12 Å wide, and a Si vacancy's by 0.18 eV (about 5%) in one of 11 Å. The search for forms had one round unless the method says two, and it can miss a lower one, above all in a glass. After one round, a harder search put some charge over 0.1 eV lower in r²SCAN in 18 of 70 random defects, by 0.55 eV on average (19% of those formation energies) and up to 1.3. After two, a third round did so in 8 of 50 others, by 0.47 eV on average (23% of those formation energies) and up to 1.0. A state with fewer than two unpaired electrons had our DFT code's light search for lower electronic states, and its standard one lowered none of 180 such states. In 139 defects, VASP's r²SCAN levels on the same structures differed by 0.02 eV on average (0.8% of the first layer's HSE06 gap). In 73 cases drawn at random, a wider search from another seed found a passivated form over 0.1 eV lower in r²SCAN for 21, by up to 3.44 eV (74% of its binding energy). In 69 cases, VASP's r²SCAN binding energy on the same structures differed by 0.03 eV on average (0.5%).", "notes": ["In HSE06's charge +6 the passivant has left the vacancy's neighbours, and bonds only to O89, O142 and O70. The vacancy has itself moved or spread, so that charge's energies and levels include a rearrangement, which the bare defect's may lack. ", "In HSE06's charge +5, +4, +3, +2, +1 and 0 the passivated vacancy has moved or spread, by the test that the bare one has. Such a charge's energies and levels include that rearrangement.", "Where a charge has rebonded, that goes into its binding and reaction energies too.", "Bare: In r²SCAN the search found a lower electronic state for charge 0, whose energy is given without a relaxation of its own.", "Bare: In HSE06's charge +2 every held start rebonded, so that the defect left the site at which it was made, or spread into the glass. A level to a charge that stayed includes that rearrangement, which needn't be undone when the carrier returns.", "Bare: In r²SCAN charge +1 lies 0.52 eV lower, by its relaxation alone, once the defect has moved to a site nearby, which isn't counted here.", "Bare: In charge +2 and 0 the atoms ended in different forms in HSE06 and r²SCAN, so part of their difference is one of structure.", "Bare: No vacancy was annealed. An ionic glass can close up around an ionised one, so charge +2 may reach lower forms, which would raise its levels. In two bulk cells of amorphous IGZO, anneals gained 0.5 to 0.9 eV, though much of that may have been the glass's own ageing.", "Bare: A level within about 1 eV of an edge of amorphous La₂O₃ may be that of a carrier which the glass traps by itself, beside the defect.", "With the passivant: In HSE06 these atoms have left their sites in the clean stack, by up to 4.4 Å: in charge +6, La31, O70, O79, O89, O139 and O142; in charge +5, S196, La31, O70, O79, O89, O139 and O142; in charge +4, +3 and +2, S196, La31, O79, O89, O139 and O142; in charge +1, 0, −1 and −2, S196 and O142. The energies and levels of such a charge include that rearrangement.", "With the passivant: In charge +5, +4 and 0 the atoms ended in different forms in HSE06 and r²SCAN, so part of their difference is one of structure.", "With the passivant: In HSE06's charge +6, +5, +4, +3, +2, +1, 0 and −2 the stack has rebonded well beyond the defect, and an atom over 5 Å away has moved by over 1 Å. Its energy and levels include that rearrangement.", "With the passivant: In HSE06 the far atoms' potential fits the model of charge +6, +5, +4, +3 and +2 poorly, so its correction is less sure.", "With the passivant: A level within about 1 eV of an edge of amorphous La₂O₃ may be that of a carrier which the glass traps by itself, beside the defect.", "With the passivant: In charge +6 it lies 3.1 Å into the amorphous La₂O₃ from interface 1, amorphous La₂O₃ under amorphous SiO₂.", "With the passivant: In charge +5 it lies 3.1 Å into the amorphous La₂O₃ from interface 1, amorphous La₂O₃ under amorphous SiO₂.", "With the passivant: In charge +4 it lies 3.2 Å into the amorphous La₂O₃ from interface 1, amorphous La₂O₃ under amorphous SiO₂.", "With the passivant: In charge +3 it lies 3.6 Å into the amorphous La₂O₃ from interface 1, amorphous La₂O₃ under amorphous SiO₂.", "With the passivant: In charge +2 it lies 3.1 Å into the amorphous La₂O₃ from interface 1, amorphous La₂O₃ under amorphous SiO₂.", "With the passivant: In charge +1 it lies 3.4 Å into the amorphous La₂O₃ from interface 1, amorphous La₂O₃ under amorphous SiO₂.", "With the passivant: In charge 0 it lies 3.6 Å into the amorphous La₂O₃ from interface 1, amorphous La₂O₃ under amorphous SiO₂.", "With the passivant: In charge −1 it lies 3.6 Å into the amorphous La₂O₃ from interface 1, amorphous La₂O₃ under amorphous SiO₂.", "With the passivant: HSE06's charge −2 has opposed spins, and is a broken-symmetry state.", "With the passivant: In charge −2 it lies 3.6 Å into the amorphous La₂O₃ from interface 1, amorphous La₂O₃ under amorphous SiO₂.", "With the passivant: At a level outside the gap of amorphous La₂O₃, one of the two charges would in time give its carrier to those bands. It stays at the defect here, since this thin cell's gap is wider or its own atoms hold it.", "With the passivant: In TASK charge −2 has another spin than in HSE06.", "Bare: In HSE06's charge +2 the atoms that have moved or rebonded reach nearly or right across the cell, so that form may need its own periodic images. "], "conventions": "Edges, levels and orbitals count from each functional's own valence edge of amorphous La₂O₃, where that layer comes nearest to the bare defect. A built-in field makes that edge vary with depth, which moves any energy that changes the charge. A binding energy is what it takes to remove the passivant, and a reaction energy is negative where passivation gives energy off. A solid element has its r²SCAN structure, a dense k-mesh, and no spin unless it's Cr, Mn, Fe, Co or Ni. An energy at an edge or at mid-gap has the Fermi level there in amorphous La₂O₃, and each defect in its lowest held charge. Atoms keep their numbers in the clean stack, added ones follow those, and z runs across the layers. Each near atom is at its periodic image nearest the defect, so a bond may cross the cell's edge. An IAO charge is an atom's charge in our DFT code's intrinsic atomic orbitals.", "band_edges_eV": {"HSE06": {"amorphous La₂O₃": {"valence": 0.0, "conduction": 4.72}, "amorphous SiO₂": {"valence": -2.08, "conduction": 5.39}}, "HISS": {"amorphous La₂O₃": {"valence": 0.0, "conduction": 5.35}, "amorphous SiO₂": {"valence": -2.36, "conduction": 6.18}}, "TASK": {"amorphous La₂O₃": {"valence": 0.0, "conduction": 4.85}, "amorphous SiO₂": {"valence": -2.14, "conduction": 6.35}}, "r²SCAN": {"amorphous La₂O₃": {"valence": 0.0, "conduction": 3.73}, "amorphous SiO₂": {"valence": -1.87, "conduction": 4.49}}}, "binding_energy_eV": {"against a free S atom": {"with both in charge +2": {"HSE06": 4.04, "HISS": 4.09, "r²SCAN": 4.1}, "with both in charge +1": {"HSE06": 5.1, "HISS": 5.12, "r²SCAN": 5.43}, "with both in charge 0": {"HSE06": 7.85, "HISS": 8.07, "r²SCAN": 8.16}, "at the valence edge": {"HSE06": 11.42, "HISS": 13.3, "r²SCAN": 8.38}, "at mid-gap": {"HSE06": 4.08, "HISS": 4.09, "r²SCAN": 4.86}, "at the conduction edge": {"HSE06": 7.85, "HISS": 8.07, "r²SCAN": 8.16}}}, "reaction_energy_at_mid-gap_eV": {"exchanging atoms with orthorhombic S₈": {"HSE06": -1.24, "HISS": -1.4, "r²SCAN": -1.91}, "from H₂S, giving off H₂": {"HSE06": -0.81, "HISS": -0.9, "r²SCAN": -1.63}}, "effect on the gap of amorphous La₂O₃": {"bare, it has a deep level in the gap, with a charge that has rebonded; with the passivant, it has a deep level in the gap, but in charge +6 the passivant has left the vacancy, though the search didn't reach charge +8, which may be lower": ["HSE06", "HISS", "TASK", "r²SCAN"]}, "lowest_held_charges_as_the_Fermi_level_rises_through_that_gap": {"bare": {"HSE06": ["+2", "0"], "HISS": ["+2", "0"], "TASK": ["+2", "0"], "r²SCAN": ["+2", "0"]}, "passivated": {"HSE06": ["+6", "+2", "0"], "HISS": ["+6", "+2", "0"], "TASK": ["+6", "+2", "0", "−2"], "r²SCAN": ["+6", "+2", "0"]}}, "charge_transition_levels_eV": {"bare": {"+2/+1, which are never the lowest together in HSE06": {"HSE06": 4.37, "HISS": 4.89, "TASK": 4.23, "r²SCAN": 3.6}, "+2/0": {"HSE06": 4.25, "HISS": 4.78, "TASK": 4.13, "r²SCAN": 3.52}, "+1/0, which are never the lowest together in HSE06": {"HSE06": 4.13, "HISS": 4.67, "TASK": 4.03, "r²SCAN": 3.43}}, "passivated": {"+6/+5, which are never the lowest together in HSE06": {"HSE06": 2.83, "HISS": 3.26, "TASK": 2.53, "r²SCAN": 1.99}, "+6/+2": {"HSE06": 1.85, "HISS": 2.3, "TASK": 1.21, "r²SCAN": 1.07}, "+5/+4, which are never the lowest together in HSE06": {"HSE06": 1.01, "HISS": 1.42, "TASK": 0.16}, "+4/+3, which are never the lowest together in HSE06": {"HSE06": 2.93, "HISS": 3.53, "TASK": 2.33, "r²SCAN": 2.08}, "+3/+2, which are never the lowest together in HSE06": {"HSE06": 0.6, "HISS": 0.99, "TASK": -0.19, "r²SCAN": -0.02}, "+2/+1, which are never the lowest together in HSE06": {"HSE06": 3.31, "HISS": 3.87, "TASK": 1.85, "r²SCAN": 2.26}, "+2/0": {"HSE06": 2.34, "HISS": 2.79, "TASK": 1.32, "r²SCAN": 1.49}, "+1/0, which are never the lowest together in HSE06": {"HSE06": 1.38, "HISS": 1.72, "TASK": 0.79, "r²SCAN": 0.71}, "0/−1, which are never the lowest together in HSE06": {"HSE06": 5.06, "HISS": 5.7, "TASK": 4.6, "r²SCAN": 4.25}, "0/−2": {"HSE06": 4.84, "HISS": 5.45, "TASK": 4.51, "r²SCAN": 4.03}, "−1/−2, which are never the lowest together in HSE06": {"HSE06": 4.63, "HISS": 5.2, "TASK": 4.42, "r²SCAN": 3.81}}}, "agreement_of_the_functionals": {"spread_of_the_binding_energy_at_mid-gap": "0.78 eV, or 19% of HSE06's binding energy", "all_give_the_reaction_with_the_elements_one_sign": true}, "bare_at_mid-gap_in_HSE06": [{"charge": "+2", "net_spin_moment_mu_B": 0, "atoms": [{"atom": "La36", "bonds_angstrom": {"O126": 2.27, "O157": 2.449, "O151": 2.453, "O181": 2.56, "O54": 2.633, "O70": 2.634, "O60": 2.756}, "iao_charge": 1.24, "iao_charge_in_the_clean_stack": 1.21}, {"atom": "La24", "bonds_angstrom": {"O48": 2.365, "O142": 2.369, "O131": 2.397, "O126": 2.473, "O187": 2.656, "O181": 2.816, "O62": 2.985}, "iao_charge": 1.2, "iao_charge_in_the_clean_stack": 1.19}, {"atom": "La34", "bonds_angstrom": {"O89": 2.323, "O190": 2.393, "O62": 2.475, "O63": 2.482, "O126": 2.491, "O64": 2.853}, "iao_charge": 1.19, "iao_charge_in_the_clean_stack": 1.2}, {"atom": "La31", "bonds_angstrom": {"O85": 2.272, "O142": 2.31, "O79": 2.503, "O158": 2.534, "O70": 2.747}, "iao_charge": 1.22, "iao_charge_in_the_clean_stack": 1.21}, {"atom": "La1", "bonds_angstrom": {"O70": 2.239, "O167": 2.293, "O64": 2.374, "O157": 2.432, "O84": 2.55}, "iao_charge": 1.15, "iao_charge_in_the_clean_stack": 1.08}, {"atom": "O126", "bonds_angstrom": {"La36": 2.27, "La24": 2.473, "La34": 2.491}, "bond_angles_degrees": [102.5, 106.9, 141.1], "iao_charge": -0.76, "iao_charge_in_the_clean_stack": -0.71}, {"atom": "La8", "bonds_angstrom": {"O132": 2.296, "O153": 2.323, "O81": 2.436, "O66": 2.443, "O178": 2.608, "O56": 2.837}, "iao_charge": 1.09, "iao_charge_in_the_clean_stack": 1.1}, {"atom": "O168", "bonds_angstrom": {"La12": 2.308, "La3": 2.407, "La11": 2.587}, "bond_angles_degrees": [94.4, 111.0, 135.4], "iao_charge": -0.77, "iao_charge_in_the_clean_stack": -0.77}], "distances_across_the_defect_angstrom": {"La36–La24": 3.7, "La24–La34": 3.99, "La24–La31": 4.15, "La36–La31": 4.2, "La36–La34": 4.49, "La34–La31": 4.67}, "new_bonds_angstrom": {"La2–O160": 2.95, "La8–O81": 2.44, "La14–O56": 2.9, "La14–O176": 3.14, "La18–O55": 2.99, "La20–O73": 2.57, "La24–O126": 2.47, "La31–O79": 2.5, "La34–O62": 2.48, "La36–O126": 2.27}, "broken_bonds_angstrom": {"La1–O126": 3.58, "La8–O168": 3.29, "La10–O81": 3.44, "La14–O79": 4.09, "La20–O126": 5.47, "La27–O55": 3.59, "La31–O126": 3.28, "La33–O81": 3.45}, "largest_move_of_a_host_atom_angstrom": {"within 5 Å": 2.99, "beyond": 1.14}, "included_correction_for_periodic_images_eV": 0.04}], "passivated_in_HSE06": [{"charge": "+6", "net_spin_moment_mu_B": 0, "atoms": [{"atom": "S196", "bonds_angstrom": {"O89": 1.528, "O142": 1.533, "O70": 1.541}, "bond_angles_degrees": [101.5, 104.2, 105.9], "iao_charge": 1.67}, {"atom": "La6", "bonds_angstrom": {"O188": 2.338, "O39": 2.391, "O53": 2.394, "O76": 2.424, "O154": 2.426, "O138": 2.801}, "iao_charge": 1.26, "iao_charge_in_the_clean_stack": 1.23}, {"atom": "O137", "bonds_angstrom": {"La29": 2.353, "La16": 2.433, "La22": 2.509, "La18": 3.053}, "bond_angles_degrees": [80.0, 82.3, 89.1, 97.9, 99.7, 157.8], "iao_charge": -0.76, "iao_charge_in_the_clean_stack": -0.79}, {"atom": "La7", "bonds_angstrom": {"O177": 2.238, "O42": 2.276, "O151": 2.463, "O84": 2.485, "O187": 2.575, "O166": 2.831}, "iao_charge": 1.24, "iao_charge_in_the_clean_stack": 1.23}, {"atom": "O70", "bonds_angstrom": {"S196": 1.541, "La1": 2.733, "La31": 2.792, "La36": 2.812}, "bond_angles_degrees": [90.3, 92.8, 95.9, 98.0, 135.5, 156.7], "iao_charge": -0.83, "iao_charge_in_the_clean_stack": -0.73}, {"atom": "La8", "bonds_angstrom": {"O132": 2.305, "O66": 2.317, "O178": 2.414, "O153": 2.434, "O81": 2.531, "O56": 2.96}, "iao_charge": 1.09, "iao_charge_in_the_clean_stack": 1.1}, {"atom": "O168", "bonds_angstrom": {"La34": 2.367, "La19": 2.443, "La3": 2.519, "La12": 2.547}, "bond_angles_degrees": [101.0, 101.5, 102.4, 105.3, 114.2, 129.3], "iao_charge": -0.75, "iao_charge_in_the_clean_stack": -0.77}, {"atom": "O195", "bonds_angstrom": {"La3": 2.266, "La16": 2.518, "La18": 2.615, "La22": 2.695}, "bond_angles_degrees": [87.8, 92.8, 97.5, 97.9, 130.8, 137.5], "iao_charge": -0.74, "iao_charge_in_the_clean_stack": -0.72}], "new_bonds_angstrom": {"La6–O138": 2.8, "La7–O166": 2.83, "La8–O81": 2.53, "La9–O49": 2.76, "La11–O41": 2.58, "La11–O128": 2.97, "La12–O126": 2.41, "La13–O76": 2.58, "La13–O176": 2.63, "La14–O193": 2.57, "La18–O137": 3.05, "La18–O195": 2.61, "La19–O168": 2.44, "La19–O190": 2.78, "La20–O73": 2.3, "La21–O169": 2.85, "La23–O139": 2.45, "La24–O177": 2.38, "La25–O64": 2.81, "La28–O41": 2.53, "La31–O79": 2.63, "La31–O134": 2.36, "La32–O86": 2.93, "La34–O62": 2.35, "La34–O142": 2.93, "La34–O168": 2.37, "La36–O142": 2.6, "O70–S196": 1.54, "O89–S196": 1.53, "O142–S196": 1.53}, "broken_bonds_angstrom": {"La6–O137": 3.5, "La7–O70": 4.43, "La8–O168": 4.34, "La8–O195": 3.92, "La10–O195": 4.28, "La11–O168": 4.47, "La13–O41": 3.47, "La14–O76": 3.54, "La14–O79": 4.56, "La17–O142": 4.88, "La19–O131": 3.73, "La19–O177": 4.02, "La20–O89": 4.2, "La20–O126": 3.17, "La23–O81": 3.78, "La24–O181": 3.44, "La26–O193": 3.18, "La27–O142": 4.8, "La28–O177": 3.59, "La31–O142": 4.82, "La32–O139": 4.43, "La33–O41": 3.81, "La34–O64": 4.69, "La34–O126": 5.32}, "largest_move_of_a_host_atom_angstrom": {"within 5 Å": 2.92, "beyond": 1.75}, "included_correction_for_periodic_images_eV": 0.96}, {"charge": "+5", "net_spin_moment_mu_B": 1, "atoms": [{"atom": "S196", "bonds_angstrom": {"O142": 1.506, "O89": 1.531, "O70": 1.551, "La31": 3.126}, "bond_angles_degrees": [102.0, 102.6, 107.2, 111.3, 112.9, 119.2], "iao_charge": 1.71}, {"atom": "La6", "bonds_angstrom": {"O188": 2.353, "O53": 2.397, "O76": 2.399, "O39": 2.403, "O154": 2.438, "O138": 2.813}, "iao_charge": 1.25, "iao_charge_in_the_clean_stack": 1.23}, {"atom": "O137", "bonds_angstrom": {"La29": 2.335, "La16": 2.454, "La22": 2.552}, "bond_angles_degrees": [96.5, 97.2, 154.5], "iao_charge": -0.77, "iao_charge_in_the_clean_stack": -0.79}, {"atom": "La7", "bonds_angstrom": {"O177": 2.256, "O42": 2.322, "O84": 2.471, "O151": 2.486, "O187": 2.587, "O166": 2.821}, "iao_charge": 1.15, "iao_charge_in_the_clean_stack": 1.23}, {"atom": "O70", "bonds_angstrom": {"S196": 1.551, "La1": 2.672, "La34": 2.731, "La36": 2.755}, "bond_angles_degrees": [90.3, 95.5, 96.6, 114.2, 128.2, 128.9], "iao_charge": -0.82, "iao_charge_in_the_clean_stack": -0.73}, {"atom": "La8", "bonds_angstrom": {"O132": 2.306, "O66": 2.339, "O178": 2.367, "O153": 2.409, "O81": 2.536, "O56": 3.031}, "iao_charge": 1.08, "iao_charge_in_the_clean_stack": 1.1}, {"atom": "O168", "bonds_angstrom": {"La19": 2.415, "La34": 2.424, "La12": 2.527, "La3": 2.539}, "bond_angles_degrees": [101.3, 102.6, 103.0, 103.4, 110.7, 132.2], "iao_charge": -0.75, "iao_charge_in_the_clean_stack": -0.77}, {"atom": "O195", "bonds_angstrom": {"La3": 2.316, "La16": 2.5, "La18": 2.528, "La22": 2.658}, "bond_angles_degrees": [91.8, 93.4, 96.4, 101.8, 129.5, 133.9], "iao_charge": -0.75, "iao_charge_in_the_clean_stack": -0.72}], "new_bonds_angstrom": {"La6–O138": 2.81, "La7–O166": 2.82, "La8–O81": 2.54, "La9–O49": 2.79, "La11–O41": 2.57, "La11–O128": 2.98, "La12–O126": 2.52, "La13–O76": 2.61, "La13–O176": 2.63, "La14–O193": 2.57, "La18–O195": 2.53, "La19–O168": 2.42, "La19–O190": 2.84, "La20–O73": 2.35, "La23–O139": 2.47, "La24–O177": 2.39, "La25–O64": 2.69, "La28–O41": 2.56, "La31–O79": 2.68, "La31–O134": 2.36, "La31–S196": 3.13, "La32–O86": 2.92, "La34–O62": 2.4, "La34–O70": 2.73, "La34–O168": 2.42, "La36–O142": 2.79, "O70–S196": 1.55, "O89–S196": 1.53, "O142–S196": 1.51}, "broken_bonds_angstrom": {"La6–O137": 3.28, "La7–O70": 5.49, "La8–O168": 4.26, "La8–O195": 4.04, "La10–O195": 4.36, "La11–O168": 4.39, "La13–O41": 3.46, "La14–O76": 3.54, "La14–O79": 4.55, "La17–O142": 3.68, "La19–O131": 3.59, "La19–O177": 3.8, "La20–O89": 4.4, "La23–O81": 3.73, "La26–O193": 3.2, "La27–O142": 3.9, "La28–O177": 3.48, "La31–O70": 3.99, "La31–O142": 4.08, "La32–O139": 4.43, "La33–O41": 3.74, "La34–O64": 4.72, "La34–O126": 5.18}, "largest_move_of_a_host_atom_angstrom": {"within 5 Å": 3.09, "beyond": 1.75}, "hirshfeld_spins": {"La31": 0.2, "La1": 0.19, "La36": 0.17, "La7": 0.15}, "hyperfine_couplings_MHz": [{"atom": "La1", "isotope": "La-139", "isotropic": 186.6, "principal_values": [160.7, 161.8, 237.1]}, {"atom": "La31", "isotope": "La-139", "isotropic": 164.1, "principal_values": [145.4, 146.6, 200.2]}, {"atom": "La7", "isotope": "La-139", "isotropic": 116.9, "principal_values": [105.5, 106.7, 138.4]}, {"atom": "La36", "isotope": "La-139", "isotropic": 108.1, "principal_values": [97.1, 98.7, 128.3]}], "localised_orbitals": [{"eV": 2.47, "spin": "up", "filling": 1.0, "share_on_the_near_atoms": 0.66, "largest_shares": {"La31": 0.16, "La1": 0.16, "La36": 0.11, "La7": 0.11}}, {"eV": 4.0, "spin": "down", "filling": 0.0, "share_on_the_near_atoms": 0.6, "largest_shares": {"La31": 0.15, "La1": 0.11, "La36": 0.09, "La7": 0.09}}], "included_correction_for_periodic_images_eV": 0.38}, {"charge": "+4", "net_spin_moment_mu_B": 0, "atoms": [{"atom": "S196", "bonds_angstrom": {"O89": 1.59, "O142": 1.62, "La31": 3.102}, "bond_angles_degrees": [101.6, 105.4, 107.4], "iao_charge": 0.8}, {"atom": "La8", "bonds_angstrom": {"O132": 2.307, "O178": 2.322, "O66": 2.344, "O153": 2.416, "O81": 2.528, "O56": 3.024}, "iao_charge": 1.07, "iao_charge_in_the_clean_stack": 1.1}, {"atom": "O168", "bonds_angstrom": {"La19": 2.4, "La34": 2.447, "La12": 2.525, "La3": 2.544}, "bond_angles_degrees": [100.3, 102.5, 102.7, 103.6, 107.4, 136.0], "iao_charge": -0.75, "iao_charge_in_the_clean_stack": -0.77}, {"atom": "O195", "bonds_angstrom": {"La3": 2.387, "La16": 2.435, "La18": 2.518, "La22": 2.634}, "bond_angles_degrees": [94.9, 96.3, 98.8, 107.4, 125.3, 129.4], "iao_charge": -0.76, "iao_charge_in_the_clean_stack": -0.72}, {"atom": "La10", "bonds_angstrom": {"O56": 2.293, "O86": 2.308, "O75": 2.353, "O87": 2.414, "O81": 2.555, "O178": 2.658}, "iao_charge": 1.06, "iao_charge_in_the_clean_stack": 1.1}, {"atom": "La11", "bonds_angstrom": {"O184": 2.316, "O132": 2.338, "O73": 2.35, "O88": 2.454, "O41": 2.555, "O128": 2.933}, "iao_charge": 1.09, "iao_charge_in_the_clean_stack": 1.02}, {"atom": "O58", "bonds_angstrom": {"La18": 2.394, "La29": 2.396, "La22": 2.406, "La33": 2.441}, "bond_angles_degrees": [97.1, 100.1, 103.0, 106.2, 107.0, 137.8], "iao_charge": -0.68, "iao_charge_in_the_clean_stack": -0.74}, {"atom": "La13", "bonds_angstrom": {"O55": 2.349, "O39": 2.43, "O66": 2.443, "O76": 2.521, "O132": 2.608, "O176": 2.64, "O128": 2.839}, "iao_charge": 1.18, "iao_charge_in_the_clean_stack": 1.2}], "new_bonds_angstrom": {"La1–O142": 2.81, "La6–O138": 2.84, "La7–O166": 2.94, "La8–O81": 2.53, "La9–O49": 2.86, "La11–O41": 2.56, "La11–O128": 2.93, "La12–O126": 2.54, "La13–O76": 2.52, "La13–O176": 2.64, "La14–O193": 2.54, "La18–O195": 2.52, "La19–O168": 2.4, "La19–O190": 2.81, "La20–O73": 2.5, "La23–O139": 2.46, "La24–O177": 2.34, "La25–O64": 2.64, "La28–O41": 2.59, "La31–O79": 2.86, "La31–O134": 2.44, "La31–S196": 3.1, "La34–O62": 2.4, "La34–O142": 2.7, "La34–O168": 2.45, "La36–O142": 2.56, "O89–S196": 1.59, "O142–S196": 1.62}, "broken_bonds_angstrom": {"La8–O168": 4.18, "La8–O195": 4.15, "La10–O195": 4.38, "La11–O58": 3.25, "La11–O168": 4.35, "La13–O41": 3.48, "La14–O76": 3.6, "La14–O79": 4.53, "La17–O142": 5.66, "La19–O131": 3.7, "La19–O177": 3.73, "La20–O89": 4.05, "La20–O178": 3.41, "La23–O81": 3.76, "La24–O142": 4.21, "La26–O193": 3.17, "La27–O142": 5.68, "La28–O177": 3.26, "La30–O51": 3.23, "La31–O142": 3.86, "La32–O139": 4.42, "La33–O41": 3.83, "La34–O64": 4.69, "La34–O126": 5.07}, "largest_move_of_a_host_atom_angstrom": {"within 5 Å": 3.7, "beyond": 1.82}, "localised_orbitals": [{"eV": 0.59, "spin": "both", "filling": 1.0, "share_on_the_near_atoms": 0.95, "largest_shares": {"S196": 0.51, "O89": 0.18, "O142": 0.17}}], "included_correction_for_periodic_images_eV": 0.13}, {"charge": "+3", "net_spin_moment_mu_B": 1, "atoms": [{"atom": "S196", "bonds_angstrom": {"O142": 1.58, "La31": 3.183}, "bond_angles_degrees": [104.5], "iao_charge": 0.39}, {"atom": "O142", "bonds_angstrom": {"S196": 1.58, "La34": 2.571, "La36": 2.632}, "bond_angles_degrees": [92.7, 117.5, 144.9], "iao_charge": -0.66, "iao_charge_in_the_clean_stack": -0.74}, {"atom": "La3", "bonds_angstrom": {"O178": 2.202, "O47": 2.313, "O195": 2.316, "O168": 2.483}, "bond_angles_degrees": [87.3, 88.1, 96.0, 103.7, 109.6, 157.8], "iao_charge": 1.09, "iao_charge_in_the_clean_stack": 1.05}, {"atom": "O89", "bonds_angstrom": {"La17": 2.277, "La20": 2.366, "La34": 2.524}, "bond_angles_degrees": [102.0, 102.1, 155.7], "iao_charge": -0.73, "iao_charge_in_the_clean_stack": -0.66}, {"atom": "La8", "bonds_angstrom": {"O132": 2.321, "O178": 2.323, "O66": 2.334, "O153": 2.412, "O81": 2.534, "O56": 3.147}, "iao_charge": 1.09, "iao_charge_in_the_clean_stack": 1.1}, {"atom": "O168", "bonds_angstrom": {"La34": 2.415, "La3": 2.483, "La12": 2.496, "La19": 2.507}, "bond_angles_degrees": [98.9, 99.5, 101.1, 105.2, 108.3, 139.6], "iao_charge": -0.76, "iao_charge_in_the_clean_stack": -0.77}, {"atom": "O195", "bonds_angstrom": {"La3": 2.316, "La16": 2.452, "La18": 2.557, "La22": 2.68}, "bond_angles_degrees": [95.1, 95.7, 99.0, 109.6, 125.9, 127.7], "iao_charge": -0.74, "iao_charge_in_the_clean_stack": -0.72}, {"atom": "La10", "bonds_angstrom": {"O56": 2.304, "O86": 2.321, "O75": 2.366, "O87": 2.433, "O81": 2.527, "O178": 2.536}, "iao_charge": 1.05, "iao_charge_in_the_clean_stack": 1.1}], "new_bonds_angstrom": {"La5–O78": 3.11, "La6–O138": 2.88, "La7–O166": 3.02, "La8–O81": 2.53, "La9–O49": 2.89, "La11–O41": 2.67, "La11–O128": 3.05, "La12–O126": 2.53, "La13–O76": 2.56, "La13–O176": 2.67, "La14–O193": 2.59, "La17–O89": 2.28, "La18–O195": 2.56, "La19–O168": 2.51, "La19–O190": 2.53, "La23–O139": 2.5, "La24–O177": 2.31, "La25–O64": 2.73, "La28–O41": 2.51, "La31–O79": 2.89, "La31–O134": 2.42, "La31–S196": 3.18, "La34–O62": 2.59, "La34–O142": 2.57, "La34–O168": 2.41, "La36–O142": 2.63, "O142–S196": 1.58}, "broken_bonds_angstrom": {"La3–O89": 3.72, "La8–O168": 4.0, "La8–O195": 4.16, "La10–O195": 4.4, "La11–O58": 3.26, "La11–O168": 4.25, "La13–O41": 3.41, "La14–O76": 3.57, "La14–O79": 4.49, "La17–O48": 3.75, "La17–O142": 5.29, "La19–O131": 3.46, "La19–O177": 4.01, "La20–O178": 3.59, "La23–O81": 3.78, "La24–O142": 4.05, "La26–O193": 3.18, "La27–O142": 5.32, "La28–O177": 3.39, "La30–O51": 3.25, "La31–O142": 3.89, "La32–O139": 4.36, "La33–O41": 3.85, "La34–O64": 4.59, "La34–O126": 5.02}, "largest_move_of_a_host_atom_angstrom": {"within 5 Å": 3.43, "beyond": 1.8}, "hirshfeld_spins": {"S196": 0.59, "O142": 0.26}, "hyperfine_couplings_MHz": [{"atom": "S196", "isotope": "S-33", "isotropic": 6.5, "principal_values": [-61.1, -56.4, 137.1]}, {"atom": "O142", "isotope": "O-17", "isotropic": -25.4, "principal_values": [-120.7, 21.7, 22.8]}, {"atom": "O89", "isotope": "O-17", "isotropic": -6.6, "principal_values": [-17.5, -1.2, -1.0]}, {"atom": "La31", "isotope": "La-139", "isotropic": 1.8, "principal_values": [-1.6, -1.3, 8.3]}], "localised_orbitals": [{"eV": -0.37, "spin": "down", "filling": 1.0, "share_on_the_near_atoms": 0.77, "largest_shares": {"S196": 0.34, "O142": 0.14, "O79": 0.14}}, {"eV": 1.48, "spin": "down", "filling": 0.0, "share_on_the_near_atoms": 0.97, "largest_shares": {"S196": 0.61, "O142": 0.24}}, {"eV": 4.67, "spin": "up", "filling": 0.0, "share_on_the_near_atoms": 0.77, "largest_shares": {"S196": 0.35, "O142": 0.16}}, {"eV": 4.83, "spin": "down", "filling": 0.0, "share_on_the_near_atoms": 0.65, "largest_shares": {"S196": 0.26, "O142": 0.12, "La34": 0.04}}], "included_correction_for_periodic_images_eV": 0.02}, {"charge": "+2", "net_spin_moment_mu_B": 0, "atoms": [{"atom": "S196", "bonds_angstrom": {"O142": 1.701, "La31": 3.182, "La24": 3.469}, "bond_angles_degrees": [96.6, 108.9, 146.6], "iao_charge": -0.01}, {"atom": "La3", "bonds_angstrom": {"O178": 2.209, "O47": 2.329, "O195": 2.34, "O168": 2.443}, "bond_angles_degrees": [86.3, 87.0, 92.7, 103.0, 109.4, 160.7], "iao_charge": 1.13, "iao_charge_in_the_clean_stack": 1.05}, {"atom": "O89", "bonds_angstrom": {"La17": 2.259, "La20": 2.314, "La34": 2.57}, "bond_angles_degrees": [103.1, 104.3, 150.5], "iao_charge": -0.72, "iao_charge_in_the_clean_stack": -0.66}, {"atom": "La8", "bonds_angstrom": {"O178": 2.316, "O132": 2.329, "O66": 2.347, "O153": 2.372, "O81": 2.55}, "iao_charge": 1.09, "iao_charge_in_the_clean_stack": 1.1}, {"atom": "O56", "bonds_angstrom": {"La22": 2.257, "La10": 2.304, "La30": 2.378}, "bond_angles_degrees": [104.3, 109.0, 134.3], "iao_charge": -0.69, "iao_charge_in_the_clean_stack": -0.73}, {"atom": "O168", "bonds_angstrom": {"La3": 2.443, "La19": 2.481, "La34": 2.502, "La12": 2.536}, "bond_angles_degrees": [98.0, 98.4, 100.3, 106.1, 107.7, 141.9], "iao_charge": -0.77, "iao_charge_in_the_clean_stack": -0.77}, {"atom": "O195", "bonds_angstrom": {"La3": 2.34, "La16": 2.431, "La18": 2.575, "La22": 2.684}, "bond_angles_degrees": [94.9, 95.0, 99.6, 110.4, 125.4, 128.4], "iao_charge": -0.75, "iao_charge_in_the_clean_stack": -0.72}, {"atom": "La10", "bonds_angstrom": {"O56": 2.304, "O86": 2.332, "O75": 2.374, "O87": 2.431, "O178": 2.511, "O81": 2.512}, "iao_charge": 1.05, "iao_charge_in_the_clean_stack": 1.1}], "new_bonds_angstrom": {"La1–O142": 2.69, "La6–O138": 2.9, "La8–O81": 2.55, "La9–O49": 2.91, "La11–O41": 2.66, "La11–O128": 3.07, "La12–O126": 2.53, "La13–O76": 2.56, "La13–O176": 2.72, "La14–O193": 2.61, "La17–O89": 2.26, "La18–O195": 2.57, "La19–O168": 2.48, "La19–O190": 2.56, "La23–O139": 2.53, "La24–O177": 2.38, "La24–S196": 3.47, "La25–O64": 2.69, "La28–O41": 2.57, "La31–O79": 2.77, "La31–O134": 2.52, "La31–S196": 3.18, "La34–O62": 2.63, "La34–O142": 2.5, "La34–O168": 2.5, "La36–O142": 2.49, "O142–S196": 1.7}, "broken_bonds_angstrom": {"La3–O89": 3.67, "La8–O56": 3.22, "La8–O168": 3.98, "La8–O195": 4.17, "La10–O195": 4.38, "La11–O58": 3.35, "La11–O168": 4.27, "La13–O41": 3.39, "La14–O76": 3.57, "La14–O79": 4.5, "La17–O48": 3.52, "La17–O142": 5.13, "La19–O131": 3.82, "La19–O177": 3.91, "La20–O178": 3.66, "La23–O81": 3.84, "La24–O142": 4.33, "La26–O193": 3.16, "La27–O142": 5.71, "La28–O177": 3.25, "La30–O51": 3.26, "La31–O142": 3.78, "La32–O139": 4.36, "La33–O41": 3.9, "La34–O64": 4.52, "La34–O126": 4.87}, "largest_move_of_a_host_atom_angstrom": {"within 5 Å": 3.83, "beyond": 1.8}, "localised_orbitals": [{"eV": -0.07, "spin": "both", "filling": 1.0, "share_on_the_near_atoms": 0.89, "largest_shares": {"S196": 0.52, "O142": 0.17}}, {"eV": 0.26, "spin": "both", "filling": 1.0, "share_on_the_near_atoms": 0.93, "largest_shares": {"S196": 0.56, "O142": 0.23}}], "included_correction_for_periodic_images_eV": -0.28}, {"charge": "+1", "net_spin_moment_mu_B": 1, "atoms": [{"atom": "S196", "bonds_angstrom": {"La31": 3.164, "La24": 3.172, "La27": 3.21}, "bond_angles_degrees": [78.0, 90.6, 155.3], "iao_charge": -0.43}, {"atom": "O142", "bonds_angstrom": {"La36": 2.353, "La34": 2.39, "La1": 2.479}, "bond_angles_degrees": [91.5, 130.4, 138.1], "iao_charge": -0.6, "iao_charge_in_the_clean_stack": -0.74}, {"atom": "La8", "bonds_angstrom": {"O153": 2.327, "O132": 2.343, "O81": 2.367, "O178": 2.429, "O66": 2.498, "O56": 2.871}, "iao_charge": 1.06, "iao_charge_in_the_clean_stack": 1.1}, {"atom": "O168", "bonds_angstrom": {"La3": 2.439, "La19": 2.464, "La12": 2.52, "La34": 2.79}, "bond_angles_degrees": [87.1, 97.3, 101.3, 106.4, 118.1, 133.5], "iao_charge": -0.79, "iao_charge_in_the_clean_stack": -0.77}, {"atom": "O195", "bonds_angstrom": {"La16": 2.344, "La3": 2.389, "La22": 2.5}, "bond_angles_degrees": [100.7, 105.7, 136.3], "iao_charge": -0.75, "iao_charge_in_the_clean_stack": -0.72}, {"atom": "La10", "bonds_angstrom": {"O87": 2.269, "O56": 2.318, "O86": 2.363, "O75": 2.392, "O178": 2.432}, "iao_charge": 1.06, "iao_charge_in_the_clean_stack": 1.1}, {"atom": "O81", "bonds_angstrom": {"La14": 2.297, "La8": 2.367, "La23": 2.534}, "bond_angles_degrees": [94.4, 113.1, 123.7], "iao_charge": -0.74, "iao_charge_in_the_clean_stack": -0.73}, {"atom": "La11", "bonds_angstrom": {"O88": 2.191, "O73": 2.307, "O132": 2.324, "O184": 2.333, "O58": 2.937}, "iao_charge": 1.03, "iao_charge_in_the_clean_stack": 1.02}], "new_bonds_angstrom": {"La1–O142": 2.48, "La7–O166": 2.98, "La8–O81": 2.37, "La12–O126": 2.65, "La17–O89": 2.34, "La18–O55": 2.77, "La19–O168": 2.46, "La19–O190": 2.63, "La20–O73": 2.79, "La24–O177": 2.5, "La24–S196": 3.17, "La25–O64": 2.66, "La27–S196": 3.21, "La31–O79": 3.08, "La31–O134": 2.49, "La31–S196": 3.16, "La34–O62": 2.54, "La34–O142": 2.39, "La34–O168": 2.79, "La36–O142": 2.35}, "broken_bonds_angstrom": {"La8–O168": 4.09, "La8–O195": 3.84, "La10–O81": 3.32, "La10–O195": 4.1, "La11–O168": 3.68, "La14–O79": 3.94, "La17–O48": 3.49, "La17–O142": 4.96, "La19–O131": 3.86, "La19–O177": 3.82, "La24–O142": 4.45, "La27–O55": 3.97, "La27–O142": 5.68, "La31–O142": 3.94, "La33–O81": 3.41, "La34–O64": 4.53, "La34–O126": 4.68}, "largest_move_of_a_host_atom_angstrom": {"within 5 Å": 4.04, "beyond": 1.04}, "hirshfeld_spins": {"S196": 0.44, "O142": 0.43}, "hyperfine_couplings_MHz": [{"atom": "O142", "isotope": "O-17", "isotropic": -75.9, "principal_values": [-219.6, -4.3, -3.6]}, {"atom": "S196", "isotope": "S-33", "isotropic": 54.7, "principal_values": [6.8, 7.3, 150.1]}, {"atom": "La27", "isotope": "La-139", "isotropic": 85.2, "principal_values": [73.4, 73.7, 108.4]}, {"atom": "La1", "isotope": "La-139", "isotropic": 5.6, "principal_values": [1.8, 2.1, 12.9]}], "localised_orbitals": [{"eV": -0.17, "spin": "up", "filling": 1.0, "share_on_the_near_atoms": 0.77, "largest_shares": {"S196": 0.49}}, {"eV": -0.13, "spin": "down", "filling": 1.0, "share_on_the_near_atoms": 0.84, "largest_shares": {"S196": 0.57}}, {"eV": 0.0, "spin": "down", "filling": 1.0, "share_on_the_near_atoms": 0.83, "largest_shares": {"S196": 0.54, "O142": 0.09}}, {"eV": 0.35, "spin": "up", "filling": 1.0, "share_on_the_near_atoms": 0.93, "largest_shares": {"S196": 0.55, "O142": 0.25}}, {"eV": 2.88, "spin": "down", "filling": 0.0, "share_on_the_near_atoms": 0.94, "largest_shares": {"S196": 0.44, "O142": 0.37}}], "included_correction_for_periodic_images_eV": -0.26}, {"charge": "0", "net_spin_moment_mu_B": 0, "atoms": [{"atom": "S196", "bonds_angstrom": {"La24": 2.976, "La27": 2.978, "La31": 3.092, "La34": 3.253, "La36": 3.293}, "iao_charge": -0.66}, {"atom": "La8", "bonds_angstrom": {"O132": 2.298, "O153": 2.306, "O178": 2.374, "O81": 2.459, "O66": 2.494, "O56": 2.896}, "iao_charge": 1.05, "iao_charge_in_the_clean_stack": 1.1}, {"atom": "O168", "bonds_angstrom": {"La19": 2.473, "La3": 2.525, "La12": 2.534, "La11": 2.676}, "bond_angles_degrees": [88.9, 91.4, 106.7, 111.5, 115.3, 133.9], "iao_charge": -0.79, "iao_charge_in_the_clean_stack": -0.77}, {"atom": "O195", "bonds_angstrom": {"La16": 2.34, "La3": 2.471, "La22": 2.543, "La18": 2.926}, "bond_angles_degrees": [89.1, 99.5, 100.9, 102.4, 124.5, 129.4], "iao_charge": -0.76, "iao_charge_in_the_clean_stack": -0.72}, {"atom": "La10", "bonds_angstrom": {"O87": 2.275, "O56": 2.304, "O86": 2.363, "O75": 2.399, "O178": 2.452, "O81": 2.866}, "iao_charge": 1.04, "iao_charge_in_the_clean_stack": 1.1}, {"atom": "La16", "bonds_angstrom": {"O195": 2.34, "O76": 2.356, "O55": 2.372, "O47": 2.391, "O137": 2.538}, "iao_charge": 1.07, "iao_charge_in_the_clean_stack": 1.1}, {"atom": "O87", "bonds_angstrom": {"La10": 2.275, "La35": 2.297, "La32": 2.32}, "bond_angles_degrees": [110.8, 114.1, 122.2], "iao_charge": -0.68, "iao_charge_in_the_clean_stack": -0.69}, {"atom": "La17", "bonds_angstrom": {"O190": 2.232, "O146": 2.331, "O153": 2.342, "O89": 2.482, "O54": 2.571, "O48": 3.006}, "iao_charge": 1.09, "iao_charge_in_the_clean_stack": 1.1}], "new_bonds_angstrom": {"La1–O142": 2.34, "La7–O166": 2.9, "La8–O81": 2.46, "La12–O126": 2.75, "La17–O89": 2.48, "La18–O55": 2.8, "La18–O195": 2.93, "La19–O168": 2.47, "La20–O73": 2.75, "La24–O177": 2.62, "La24–S196": 2.98, "La25–O64": 2.65, "La27–S196": 2.98, "La31–O134": 2.53, "La31–S196": 3.09, "La34–O62": 2.61, "La34–O142": 2.22, "La34–S196": 3.25, "La36–O142": 2.26, "La36–S196": 3.29}, "broken_bonds_angstrom": {"La8–O168": 3.7, "La8–O195": 3.98, "La10–O195": 4.44, "La16–O87": 3.21, "La17–O142": 5.06, "La19–O177": 3.41, "La20–O178": 3.26, "La24–O142": 4.77, "La27–O55": 3.86, "La27–O142": 6.19, "La31–O142": 3.91, "La34–O64": 4.41, "La34–O126": 4.19}, "largest_move_of_a_host_atom_angstrom": {"within 5 Å": 4.37, "beyond": 1.13}, "localised_orbitals": [{"eV": 0.07, "spin": "both", "filling": 1.0, "share_on_the_near_atoms": 0.81, "largest_shares": {"S196": 0.58}}, {"eV": 0.31, "spin": "both", "filling": 1.0, "share_on_the_near_atoms": 0.91, "largest_shares": {"S196": 0.66}}, {"eV": 0.35, "spin": "both", "filling": 1.0, "share_on_the_near_atoms": 0.91, "largest_shares": {"S196": 0.62, "O142": 0.13}}], "included_correction_for_periodic_images_eV": -0.15, "near_atoms_angstrom": {"S196": [0.0, 0.0, 0.0], "La24": [-2.57, -0.99, 1.14], "La27": [-0.98, -1.49, -2.38], "La31": [3.01, 0.35, -0.61], "O142": [1.04, 1.86, 2.42], "La34": [-0.61, 2.9, 1.35], "La36": [1.21, -0.31, 3.05], "O131": [-2.84, -1.71, -1.02], "O47": [-1.03, 0.69, -3.35], "O62": [-2.96, 1.78, 1.18], "O70": [3.27, -0.03, 1.68], "O54": [1.17, -3.15, 1.92], "O48": [-1.88, -3.23, 1.26], "La3": [-1.5, 2.83, -2.31], "O89": [0.28, 3.91, -0.71], "O181": [-1.1, -1.45, 3.56], "O79": [1.02, -1.64, -3.67], "O153": [-0.91, -3.95, -1.74], "La35": [1.35, 0.58, -4.42], "La17": [0.42, -4.72, 0.02], "O178": [-0.14, 3.93, -3.67], "La19": [-3.14, -4.35, -0.34], "O66": [-1.79, -2.6, -4.46], "O146": [2.51, -4.76, -1.02], "O190": [-0.5, 5.22, 1.76], "O168": [-3.23, 4.38, -1.31], "La12": [-4.89, 2.91, -0.09], "La16": [-2.69, 0.71, -5.07], "O195": [-3.26, 2.74, -4.04], "O55": [-4.37, -0.57, -3.98], "O87": [0.19, 1.71, -6.05], "La8": [-1.12, -4.92, -3.83], "La18": [5.04, 1.7, -3.6], "O81": [0.95, -4.38, -5.04], "O76": [-1.7, -0.51, -6.82], "La10": [0.52, 3.96, -6.03], "O132": [-3.36, -5.04, -4.33], "La11": [-5.12, 5.23, -3.0], "La32": [0.13, 0.49, -8.02], "O137": [-4.26, 1.55, -6.88], "La22": [-3.66, 4.27, -6.03], "O56": [-1.49, 5.0, -6.49], "O75": [2.67, 4.02, -7.08], "O86": [0.28, 3.73, -8.37]}}, {"charge": "−1", "net_spin_moment_mu_B": 1, "atoms": [{"atom": "S196", "bonds_angstrom": {"La24": 2.95, "La31": 2.963, "La34": 3.019, "La3": 3.119, "La27": 3.285}, "iao_charge": -0.6}, {"atom": "La36", "bonds_angstrom": {"O151": 2.366, "O157": 2.416, "O70": 2.477, "O181": 2.57, "O54": 2.581, "O60": 2.802}, "iao_charge": 1.07, "iao_charge_in_the_clean_stack": 1.21}, {"atom": "La8", "bonds_angstrom": {"O132": 2.274, "O153": 2.275, "O66": 2.32, "O81": 2.591, "O56": 2.837, "O195": 2.904}, "iao_charge": 1.07, "iao_charge_in_the_clean_stack": 1.1}, {"atom": "O168", "bonds_angstrom": {"La12": 2.341, "La19": 2.543, "La3": 2.712, "La11": 2.74}, "bond_angles_degrees": [87.2, 93.4, 102.9, 114.9, 124.8, 128.7], "iao_charge": -0.79, "iao_charge_in_the_clean_stack": -0.77}, {"atom": "O178", "bonds_angstrom": {"La3": 2.31, "La10": 2.483, "La20": 2.491, "La35": 2.873}, "bond_angles_degrees": [85.5, 96.4, 101.2, 107.1, 119.8, 135.6], "iao_charge": -0.74, "iao_charge_in_the_clean_stack": -0.75}, {"atom": "La12", "bonds_angstrom": {"O168": 2.341, "O134": 2.381, "O62": 2.388, "O88": 2.414, "O167": 2.466}, "iao_charge": 1.12, "iao_charge_in_the_clean_stack": 1.11}, {"atom": "O74", "bonds_angstrom": {"La25": 2.194, "La19": 2.379, "La4": 2.387}, "bond_angles_degrees": [98.7, 106.3, 136.1], "iao_charge": -0.69, "iao_charge_in_the_clean_stack": -0.71}, {"atom": "La13", "bonds_angstrom": {"O55": 2.298, "O66": 2.381, "O39": 2.481, "O132": 2.52, "O128": 2.619, "O76": 2.838, "O176": 2.969}, "iao_charge": 1.18, "iao_charge_in_the_clean_stack": 1.2}], "new_bonds_angstrom": {"La3–S196": 3.12, "La7–O166": 3.01, "La8–O81": 2.59, "La13–O76": 2.84, "La13–O176": 2.97, "La17–O89": 2.86, "La19–O168": 2.54, "La20–O73": 2.79, "La23–O142": 2.58, "La24–O177": 2.48, "La24–S196": 2.95, "La27–S196": 3.29, "La31–S196": 2.96, "La34–S196": 3.02, "La35–O178": 2.87}, "broken_bonds_angstrom": {"La8–O168": 3.42, "La8–O178": 3.22, "La12–O74": 3.18, "La13–O41": 3.7, "La19–O177": 3.46, "La24–O142": 4.49, "La27–O55": 3.76}, "largest_move_of_a_host_atom_angstrom": {"within 5 Å": 1.42, "beyond": 0.76}, "hirshfeld_spins": {"La36": 0.34, "La34": 0.23, "La1": 0.21}, "hyperfine_couplings_MHz": [{"atom": "La36", "isotope": "La-139", "isotropic": 387.2, "principal_values": [362.4, 363.6, 435.5]}, {"atom": "La1", "isotope": "La-139", "isotropic": 221.5, "principal_values": [199.0, 201.9, 263.6]}, {"atom": "La34", "isotope": "La-139", "isotropic": 179.5, "principal_values": [152.1, 155.4, 231.2]}, {"atom": "S196", "isotope": "S-33", "isotropic": 5.9, "principal_values": [5.0, 5.1, 7.6]}], "localised_orbitals": [{"eV": 0.39, "spin": "down", "filling": 1.0, "share_on_the_near_atoms": 0.87, "largest_shares": {"S196": 0.61}}, {"eV": 0.57, "spin": "up", "filling": 1.0, "share_on_the_near_atoms": 0.88, "largest_shares": {"S196": 0.56, "O142": 0.12, "O62": 0.09}}, {"eV": 0.57, "spin": "down", "filling": 1.0, "share_on_the_near_atoms": 0.88, "largest_shares": {"S196": 0.56, "O142": 0.12, "O62": 0.09}}, {"eV": 3.78, "spin": "up", "filling": 1.0, "share_on_the_near_atoms": 0.66, "largest_shares": {"La36": 0.3, "La34": 0.19, "La1": 0.15, "O157": 0.05}}], "included_correction_for_periodic_images_eV": 0.02}, {"charge": "−2", "net_spin_moment_mu_B": 0, "atoms": [{"atom": "S196", "bonds_angstrom": {"La24": 2.924, "La31": 2.939, "La34": 2.985, "La3": 3.134, "La27": 3.262}, "iao_charge": -0.59}, {"atom": "La36", "bonds_angstrom": {"O151": 2.354, "O157": 2.391, "O70": 2.445, "O54": 2.559, "O181": 2.588, "O60": 2.853}, "iao_charge": 1.08, "iao_charge_in_the_clean_stack": 1.21}, {"atom": "La8", "bonds_angstrom": {"O132": 2.224, "O153": 2.267, "O66": 2.369, "O168": 2.655, "O195": 2.739, "O56": 3.006}, "iao_charge": 1.06, "iao_charge_in_the_clean_stack": 1.1}, {"atom": "O178", "bonds_angstrom": {"La3": 2.293, "La10": 2.477, "La20": 2.514, "La35": 2.755}, "bond_angles_degrees": [89.4, 98.3, 101.0, 111.0, 116.5, 134.3], "iao_charge": -0.73, "iao_charge_in_the_clean_stack": -0.75}, {"atom": "La12", "bonds_angstrom": {"O62": 2.374, "O134": 2.379, "O167": 2.426, "O88": 2.443, "O168": 2.675}, "iao_charge": 1.0, "iao_charge_in_the_clean_stack": 1.11}, {"atom": "O74", "bonds_angstrom": {"La25": 2.207, "La4": 2.36, "La19": 2.376}, "bond_angles_degrees": [98.8, 106.5, 134.0], "iao_charge": -0.68, "iao_charge_in_the_clean_stack": -0.71}, {"atom": "La13", "bonds_angstrom": {"O55": 2.285, "O66": 2.4, "O132": 2.464, "O39": 2.491, "O128": 2.646, "O76": 2.845, "O176": 3.021}, "iao_charge": 1.18, "iao_charge_in_the_clean_stack": 1.2}, {"atom": "O41", "bonds_angstrom": {"La2": 2.161, "La23": 2.333, "La33": 2.535}, "bond_angles_degrees": [96.9, 108.7, 129.0], "iao_charge": -0.67, "iao_charge_in_the_clean_stack": -0.7}], "new_bonds_angstrom": {"La3–S196": 3.13, "La7–O166": 2.9, "La13–O76": 2.85, "La13–O176": 3.02, "La17–O89": 2.82, "La19–O168": 2.46, "La20–O73": 2.65, "La23–O142": 2.55, "La24–O177": 2.47, "La24–S196": 2.92, "La25–O64": 2.72, "La27–S196": 3.26, "La31–S196": 2.94, "La34–S196": 2.98, "La35–O178": 2.76}, "broken_bonds_angstrom": {"La8–O178": 3.45, "La12–O74": 3.21, "La13–O41": 3.49, "La19–O177": 3.37, "La23–O81": 3.26, "La24–O142": 4.52, "La27–O55": 3.77, "La34–O64": 3.68}, "largest_move_of_a_host_atom_angstrom": {"within 5 Å": 1.47, "beyond": 1.12}, "hirshfeld_spins": {"La36": -0.29, "La12": 0.24, "La1": -0.21, "La3": 0.1}, "localised_orbitals": [{"eV": 0.57, "spin": "up", "filling": 1.0, "share_on_the_near_atoms": 0.83, "largest_shares": {"S196": 0.51, "O142": 0.15}}, {"eV": 0.58, "spin": "down", "filling": 1.0, "share_on_the_near_atoms": 0.84, "largest_shares": {"S196": 0.52, "O142": 0.14}}, {"eV": 3.79, "spin": "down", "filling": 1.0, "share_on_the_near_atoms": 0.63, "largest_shares": {"La36": 0.25, "La34": 0.21, "La1": 0.17, "O157": 0.06}}, {"eV": 3.93, "spin": "up", "filling": 1.0, "share_on_the_near_atoms": 0.47, "largest_shares": {"La12": 0.21, "La34": 0.2, "O168": 0.07, "La3": 0.07}}], "included_correction_for_periodic_images_eV": 0.01}], "higher_forms_with_the_passivant": {"charge +6": {"HSE06": [{"eV_higher": 0.05, "net_spin_moment_mu_B": 0, "new_bonds_angstrom": {"La6–O138": 2.79, "La7–O166": 2.78, "La8–O81": 2.55, "La9–O49": 2.78, "La11–O41": 2.6, "La11–O128": 3.01, "La12–O126": 2.47, "La13–O76": 2.59, "La13–O176": 2.62, "La14–O193": 2.55, "La18–O195": 2.59, "La19–O168": 2.44, "La19–O190": 2.82, "La20–O73": 2.26, "La21–O169": 2.85, "La23–O139": 2.45, "La24–O177": 2.42, "La25–O64": 2.72, "La28–O41": 2.52, "La31–O79": 2.68, "La31–O134": 2.34, "La31–S196": 3.17, "La32–O86": 3.03, "La33–O170": 3.12, "La34–O62": 2.39, "La34–O70": 3.01, "La34–O168": 2.39, "La36–O142": 2.9, "O70–S196": 1.55, "O89–S196": 1.52, "O142–S196": 1.5}, "broken_bonds_angstrom": {"La6–O137": 3.37, "La7–O70": 5.32, "La8–O168": 4.35, "La8–O195": 3.92, "La10–O195": 4.34, "La11–O168": 4.45, "La13–O41": 3.47, "La14–O76": 3.56, "La14–O79": 4.54, "La17–O142": 3.75, "La19–O131": 3.62, "La19–O177": 3.94, "La20–O89": 4.37, "La20–O126": 3.62, "La23–O81": 3.75, "La24–O181": 3.46, "La26–O193": 3.22, "La27–O142": 3.95, "La28–O177": 3.56, "La31–O70": 3.96, "La31–O142": 4.24, "La32–O139": 4.39, "La33–O41": 3.78, "La34–O64": 4.78, "La34–O126": 5.36}}], "r²SCAN": [{"eV_higher": 0.13, "net_spin_moment_mu_B": 0, "new_bonds_angstrom": {"La6–O138": 2.8, "La7–O166": 2.74, "La8–O81": 2.56, "La9–O49": 2.79, "La9–O143": 3.12, "La11–O41": 2.6, "La11–O128": 3.01, "La12–O126": 2.49, "La13–O76": 2.61, "La13–O176": 2.64, "La14–O193": 2.61, "La18–O195": 2.59, "La19–O190": 2.85, "La23–O139": 2.47, "La24–O177": 2.43, "La25–O64": 2.7, "La28–O41": 2.54, "La31–O79": 2.66, "La31–O134": 2.37, "La31–S196": 3.15, "La32–O86": 2.95, "La34–O70": 2.93, "La34–O168": 2.4, "La36–O142": 2.89, "O70–S196": 1.56, "O89–S196": 1.53, "O142–S196": 1.51}, "broken_bonds_angstrom": {"La6–O137": 3.4, "La7–O70": 5.39, "La8–O168": 4.36, "La8–O195": 3.93, "La11–O168": 4.44, "La13–O41": 3.48, "La14–O76": 3.47, "La14–O79": 4.58, "La17–O142": 3.61, "La19–O131": 3.58, "La19–O177": 3.97, "La20–O89": 4.36, "La20–O126": 3.38, "La23–O81": 3.69, "La24–O181": 3.44, "La26–O193": 3.16, "La27–O142": 3.89, "La28–O177": 3.55, "La31–O70": 3.98, "La31–O142": 4.2, "La32–O139": 4.38, "La33–O41": 3.74, "La34–O64": 4.76, "La34–O126": 5.26}}]}, "charge +5": {"HSE06": [{"eV_higher": 0.13, "net_spin_moment_mu_B": 1, "new_bonds_angstrom": {"La6–O138": 2.81, "La7–O166": 2.93, "La8–O81": 2.51, "La9–O49": 2.85, "La11–O41": 2.55, "La11–O128": 2.9, "La12–O126": 2.53, "La13–O76": 2.51, "La13–O176": 2.61, "La14–O193": 2.52, "La18–O195": 2.51, "La19–O168": 2.42, "La19–O190": 2.82, "La20–O73": 2.45, "La23–O139": 2.44, "La24–O177": 2.3, "La25–O64": 2.66, "La28–O41": 2.57, "La31–O79": 2.89, "La31–O134": 2.36, "La31–S196": 3.2, "La34–O62": 2.37, "La34–O142": 2.77, "La34–O168": 2.39, "La36–O142": 2.62, "O89–S196": 1.51, "O142–S196": 1.52}, "broken_bonds_angstrom": {"La8–O168": 4.22, "La8–O195": 4.16, "La10–O195": 4.4, "La11–O58": 3.21, "La11–O168": 4.38, "La13–O41": 3.51, "La14–O76": 3.59, "La14–O79": 4.57, "La17–O142": 5.4, "La19–O131": 3.63, "La19–O177": 3.79, "La20–O89": 3.86, "La20–O178": 3.39, "La23–O81": 3.76, "La24–O142": 3.91, "La26–O193": 3.17, "La27–O142": 5.43, "La28–O177": 3.34, "La30–O51": 3.24, "La31–O142": 4.01, "La32–O139": 4.43, "La33–O41": 3.82, "La34–O64": 4.74, "La34–O126": 5.17}}], "r²SCAN": [{"eV_higher": 0.71, "net_spin_moment_mu_B": 1, "new_bonds_angstrom": {"La6–O138": 2.84, "La7–O166": 2.83, "La8–O81": 2.55, "La9–O49": 2.79, "La11–O41": 2.59, "La11–O128": 3.0, "La12–O126": 2.45, "La13–O76": 2.62, "La13–O176": 2.65, "La14–O193": 2.66, "La18–O195": 2.61, "La19–O190": 2.6, "La23–O139": 2.5, "La24–O177": 2.4, "La25–O64": 2.79, "La28–O41": 2.56, "La31–O79": 2.58, "La31–O134": 2.4, "La32–O86": 2.92, "La34–O142": 2.98, "La34–O168": 2.36, "La36–O142": 2.56, "O70–S196": 1.56, "O89–S196": 1.53, "O142–S196": 1.55}, "broken_bonds_angstrom": {"La6–O137": 3.33, "La7–O70": 4.41, "La8–O168": 4.32, "La8–O195": 3.95, "La11–O168": 4.41, "La13–O41": 3.44, "La14–O76": 3.42, "La14–O79": 4.57, "La17–O48": 3.53, "La17–O142": 5.13, "La19–O131": 3.68, "La19–O177": 4.22, "La20–O89": 4.23, "La23–O81": 3.71, "La24–O181": 3.48, "La27–O142": 4.65, "La28–O177": 3.63, "La31–O142": 4.83, "La32–O139": 4.4, "La33–O41": 3.74, "La34–O64": 4.68, "La34–O126": 5.23}}]}, "charge +4": {"r²SCAN": [{"eV_higher": 0.81, "net_spin_moment_mu_B": 0, "new_bonds_angstrom": {"La2–O160": 2.87, "La3–S196": 3.51, "La5–O78": 3.13, "La6–O176": 2.88, "La7–O166": 3.03, "La8–O81": 2.33, "La14–O176": 3.05, "La17–O89": 2.36, "La18–O55": 2.58, "La19–O190": 2.66, "La24–O177": 2.64, "La25–O64": 2.74, "La31–O79": 2.52, "La31–O134": 2.43, "La31–S196": 3.07, "La33–O170": 3.14, "La34–O168": 2.52, "La36–O126": 2.73, "La36–O142": 2.71, "O126–S196": 1.62, "O142–S196": 1.59}, "broken_bonds_angstrom": {"La6–O137": 3.19, "La8–O168": 4.06, "La8–O195": 3.47, "La10–O81": 3.53, "La11–O168": 3.96, "La14–O79": 4.38, "La17–O48": 3.64, "La17–O142": 4.34, "La19–O131": 3.79, "La19–O177": 3.66, "La20–O126": 4.85, "La27–O55": 4.05, "La27–O142": 3.33, "La31–O126": 3.86, "La31–O142": 3.53, "La33–O81": 3.74, "La34–O64": 4.44}}, {"eV_higher": 1.06, "net_spin_moment_mu_B": 0, "new_bonds_angstrom": {"La2–O160": 2.83, "La3–O142": 2.78, "La8–O81": 2.32, "La14–O56": 2.9, "La14–O176": 2.97, "La17–O89": 2.34, "La18–O55": 2.51, "La19–O190": 2.63, "La24–O177": 2.61, "La25–O64": 2.78, "La27–O81": 2.85, "La31–O79": 2.51, "La31–O134": 2.44, "La31–S196": 3.05, "La33–O170": 2.99, "La34–O142": 2.65, "La34–O168": 2.48, "La36–O126": 2.58, "O126–S196": 1.63, "O142–S196": 1.59}, "broken_bonds_angstrom": {"La8–O168": 3.86, "La8–O195": 3.47, "La10–O81": 4.04, "La11–O168": 4.07, "La14–O79": 4.5, "La17–O48": 3.8, "La17–O142": 5.52, "La19–O177": 3.57, "La20–O126": 5.09, "La27–O55": 4.15, "La27–O142": 3.62, "La31–O126": 3.97, "La31–O142": 4.18, "La33–O81": 4.31, "La34–O64": 4.45}}, {"eV_higher": 1.34, "net_spin_moment_mu_B": 0, "new_bonds_angstrom": {"La2–O160": 2.93, "La6–O176": 2.9, "La7–O166": 3.03, "La8–O81": 2.35, "La14–O176": 3.08, "La17–O89": 2.37, "La18–O55": 2.63, "La19–O190": 2.63, "La24–O177": 2.42, "La24–S196": 3.05, "La25–O64": 2.77, "La31–O79": 2.63, "La31–O134": 2.49, "La33–O170": 3.13, "La34–O168": 2.48, "La36–O126": 2.54, "O126–S196": 1.62, "O142–S196": 1.55}, "broken_bonds_angstrom": {"La8–O168": 4.13, "La8–O195": 3.58, "La10–O81": 3.4, "La11–O168": 3.98, "La14–O79": 4.19, "La17–O48": 3.71, "La17–O142": 4.71, "La19–O131": 3.82, "La19–O177": 3.73, "La20–O126": 5.13, "La24–O142": 4.0, "La27–O55": 4.1, "La31–O126": 3.93, "La33–O81": 3.64, "La34–O64": 4.35}}, {"eV_higher": 1.68, "net_spin_moment_mu_B": 0, "new_bonds_angstrom": {"La2–O160": 2.89, "La8–O81": 2.37, "La14–O176": 3.05, "La17–O89": 2.49, "La18–O55": 2.54, "La24–O177": 2.52, "La31–O79": 2.46, "La31–O134": 2.46, "La32–O86": 3.08, "La36–S196": 2.94, "O126–S196": 1.61, "O142–S196": 1.58}, "broken_bonds_angstrom": {"La8–O168": 3.5, "La8–O195": 3.39, "La10–O81": 3.48, "La14–O79": 4.3, "La17–O142": 3.81, "La19–O177": 3.28, "La20–O126": 4.19, "La24–O62": 3.55, "La27–O55": 3.98, "La33–O81": 3.48}}, {"eV_higher": 2.24, "net_spin_moment_mu_B": 2, "new_bonds_angstrom": {"La1–O142": 2.93, "La6–O138": 2.86, "La7–O166": 2.9, "La8–O81": 2.55, "La9–O49": 2.85, "La11–O41": 2.6, "La11–O128": 2.98, "La12–O126": 2.56, "La13–O76": 2.59, "La13–O176": 2.65, "La14–O193": 2.58, "La18–O195": 2.55, "La19–O190": 2.86, "La23–O139": 2.46, "La24–O177": 2.34, "La24–S196": 3.53, "La25–O64": 2.64, "La28–O41": 2.6, "La31–O79": 2.8, "La31–O134": 2.43, "La31–S196": 3.24, "La34–O142": 2.65, "La34–O168": 2.45, "La36–O142": 2.59, "O89–S196": 1.98, "O142–S196": 1.58}, "broken_bonds_angstrom": {"La8–O168": 4.17, "La8–O195": 4.07, "La11–O168": 4.3, "La13–O41": 3.44, "La14–O76": 3.55, "La14–O79": 4.61, "La17–O142": 5.62, "La19–O131": 3.61, "La19–O177": 3.7, "La20–O89": 3.41, "La20–O178": 3.16, "La23–O81": 3.72, "La24–O142": 4.17, "La26–O193": 3.17, "La27–O142": 5.69, "La28–O177": 3.24, "La31–O142": 3.92, "La32–O139": 4.44, "La33–O41": 3.76, "La34–O64": 4.68, "La34–O126": 5.03}}, {"eV_higher": 3.6, "net_spin_moment_mu_B": 0, "new_bonds_angstrom": {"La6–O138": 2.88, "La8–O81": 2.68, "La13–O76": 2.85, "La13–O176": 2.68, "La14–O193": 2.89, "La18–O195": 2.75, "La24–O177": 2.38, "La24–S196": 3.12, "La28–O41": 2.61, "La31–O134": 2.38, "O142–S196": 1.61}, "broken_bonds_angstrom": {"La8–O168": 3.47, "La8–O195": 3.97, "La12–O134": 3.25, "La13–O41": 3.43, "La14–O76": 3.42, "La19–O177": 3.57, "La24–O142": 3.97, "La24–O181": 3.54, "La26–O193": 3.2, "La28–O177": 3.52, "La33–O41": 3.35, "La34–O62": 4.02}}]}, "charge +3": {"HSE06": [{"eV_higher": 0.18, "net_spin_moment_mu_B": 1, "new_bonds_angstrom": {"La1–O142": 2.83, "La6–O138": 2.89, "La7–O166": 2.93, "La8–O81": 2.54, "La9–O49": 2.86, "La11–O41": 2.72, "La11–O128": 3.06, "La12–O126": 2.6, "La13–O76": 2.58, "La13–O176": 2.69, "La14–O193": 2.56, "La18–O195": 2.57, "La19–O168": 2.4, "La19–O190": 2.84, "La23–O139": 2.47, "La24–O177": 2.36, "La25–O64": 2.65, "La28–O41": 2.51, "La31–O79": 2.84, "La31–O134": 2.45, "La31–S196": 3.12, "La34–O62": 2.53, "La34–O142": 2.59, "La34–O168": 2.48, "La36–O142": 2.54, "O142–S196": 1.64}, "broken_bonds_angstrom": {"La8–O168": 4.16, "La8–O195": 4.05, "La10–O195": 4.4, "La11–O168": 4.28, "La13–O41": 3.37, "La14–O76": 3.64, "La14–O79": 4.53, "La17–O142": 5.75, "La19–O131": 3.62, "La19–O177": 3.72, "La20–O178": 3.39, "La23–O81": 3.8, "La24–O142": 4.26, "La26–O193": 3.21, "La27–O142": 5.75, "La28–O177": 3.26, "La30–O51": 3.26, "La31–O142": 3.83, "La32–O139": 4.4, "La33–O41": 3.9, "La34–O64": 4.64, "La34–O126": 4.88}}], "r²SCAN": [{"eV_higher": 0.11, "net_spin_moment_mu_B": 1, "new_bonds_angstrom": {"La1–O142": 2.83, "La6–O138": 2.9, "La7–O166": 2.9, "La8–O81": 2.56, "La9–O49": 2.86, "La11–O41": 2.68, "La11–O128": 3.05, "La12–O126": 2.58, "La13–O76": 2.63, "La13–O176": 2.69, "La14–O193": 2.6, "La18–O195": 2.61, "La19–O190": 2.87, "La23–O139": 2.48, "La24–O177": 2.38, "La25–O64": 2.65, "La28–O41": 2.56, "La31–O79": 2.8, "La31–O134": 2.49, "La31–S196": 3.12, "La34–O142": 2.57, "La34–O168": 2.49, "La36–O142": 2.53, "O142–S196": 1.65}, "broken_bonds_angstrom": {"La8–O168": 4.17, "La8–O195": 4.0, "La11–O168": 4.28, "La13–O41": 3.37, "La14–O76": 3.57, "La14–O79": 4.57, "La17–O142": 5.72, "La19–O131": 3.59, "La19–O177": 3.69, "La20–O178": 3.23, "La23–O81": 3.75, "La24–O142": 4.2, "La26–O193": 3.18, "La27–O142": 5.71, "La28–O177": 3.21, "La30–O51": 3.19, "La31–O142": 3.83, "La32–O139": 4.43, "La33–O41": 3.82, "La34–O64": 4.61, "La34–O126": 4.89}}, {"eV_higher": 0.47, "net_spin_moment_mu_B": 1, "new_bonds_angstrom": {"La1–O142": 3.07, "La2–O160": 3.01, "La3–S196": 3.36, "La5–O78": 3.08, "La6–O176": 2.86, "La7–O166": 2.98, "La8–O81": 2.35, "La12–O126": 2.61, "La14–O176": 3.12, "La17–O89": 2.35, "La18–O55": 2.72, "La19–O190": 2.62, "La24–O177": 2.39, "La25–O64": 2.76, "La31–O79": 2.82, "La31–O134": 2.45, "La31–S196": 3.23, "La32–O86": 3.03, "La34–O142": 2.59, "La34–O168": 2.45, "La36–O142": 2.6, "O142–S196": 1.6}, "broken_bonds_angstrom": {"La6–O137": 3.22, "La8–O168": 4.16, "La8–O195": 3.61, "La10–O81": 3.41, "La11–O168": 3.84, "La14–O79": 4.27, "La17–O48": 3.7, "La17–O142": 5.17, "La19–O131": 3.77, "La19–O177": 3.84, "La24–O142": 3.89, "La27–O55": 3.94, "La27–O142": 5.02, "La31–O142": 3.86, "La33–O81": 3.5, "La34–O64": 4.52, "La34–O126": 4.98}}, {"eV_higher": 0.62, "net_spin_moment_mu_B": 1, "new_bonds_angstrom": {"La1–O142": 2.67, "La2–O160": 2.92, "La7–O166": 3.0, "La8–O81": 2.31, "La12–O126": 2.67, "La14–O176": 3.01, "La17–O89": 2.34, "La18–O55": 2.55, "La19–O190": 2.63, "La24–O177": 2.52, "La24–S196": 3.22, "La25–O64": 2.74, "La31–O79": 2.6, "La31–O134": 2.49, "La31–S196": 3.15, "La33–O170": 3.11, "La34–O142": 2.54, "La34–O168": 2.54, "La36–O142": 2.52, "O142–S196": 1.71}, "broken_bonds_angstrom": {"La8–O168": 3.97, "La8–O195": 3.37, "La10–O81": 3.65, "La11–O168": 3.95, "La14–O79": 4.38, "La17–O48": 3.63, "La17–O142": 5.02, "La19–O131": 3.84, "La19–O177": 3.74, "La24–O142": 4.13, "La27–O55": 4.01, "La27–O142": 5.43, "La31–O142": 3.72, "La33–O81": 3.86, "La34–O64": 4.44, "La34–O126": 4.94}}, {"eV_higher": 0.73, "net_spin_moment_mu_B": 1, "new_bonds_angstrom": {"La2–O160": 3.0, "La5–O78": 3.1, "La6–O176": 2.81, "La7–O166": 2.95, "La8–O81": 2.36, "La12–O126": 2.63, "La14–O176": 3.14, "La17–O89": 2.39, "La18–O55": 2.71, "La19–O190": 2.63, "La24–O177": 2.51, "La25–O64": 2.77, "La31–O79": 2.74, "La31–O134": 2.43, "La31–S196": 3.12, "La32–O86": 3.0, "La34–O168": 2.41, "La34–S196": 2.98, "La36–O142": 2.65, "O142–S196": 1.6}, "broken_bonds_angstrom": {"La6–O137": 3.32, "La8–O168": 4.17, "La8–O195": 3.56, "La10–O81": 3.35, "La11–O168": 3.84, "La14–O79": 4.29, "La17–O48": 3.73, "La17–O142": 4.64, "La19–O131": 3.73, "La19–O177": 3.82, "La27–O55": 3.99, "La27–O142": 3.47, "La31–O142": 3.83, "La33–O81": 3.45, "La34–O64": 4.55, "La34–O126": 5.02}}, {"eV_higher": 0.98, "net_spin_moment_mu_B": 1, "new_bonds_angstrom": {"La2–O160": 2.93, "La7–O166": 2.91, "La8–O81": 2.37, "La14–O176": 3.05, "La18–O55": 2.63, "La19–O190": 3.0, "La24–O177": 2.44, "La24–S196": 3.1, "La25–O64": 2.63, "La31–O79": 2.64, "La31–O134": 2.51, "La34–O168": 2.8, "La36–O126": 2.35, "O142–S196": 1.64}, "broken_bonds_angstrom": {"La8–O168": 4.08, "La8–O195": 3.58, "La10–O81": 3.41, "La11–O168": 3.84, "La14–O79": 4.14, "La19–O131": 3.97, "La19–O177": 3.47, "La20–O126": 5.23, "La24–O142": 3.66, "La27–O55": 3.99, "La31–O126": 4.06, "La33–O81": 3.61, "La34–O64": 4.28, "La36–O70": 3.34}}, {"eV_higher": 1.21, "net_spin_moment_mu_B": 1, "new_bonds_angstrom": {"La6–O138": 2.94, "La8–O81": 2.79, "La13–O76": 2.87, "La13–O176": 2.78, "La17–O89": 2.64, "La24–O177": 2.37, "La24–S196": 3.09, "La28–O41": 2.66, "La31–O134": 2.46, "La34–S196": 3.5, "O142–S196": 1.58}, "broken_bonds_angstrom": {"La8–O168": 3.57, "La13–O41": 3.38, "La17–O142": 3.46, "La19–O177": 3.64, "La24–O142": 4.02, "La24–O181": 3.34, "La28–O177": 3.55, "La33–O41": 3.38, "La34–O62": 4.0}}, {"eV_higher": 1.32, "net_spin_moment_mu_B": 1, "new_bonds_angstrom": {"La2–O160": 2.94, "La3–S196": 3.48, "La5–O78": 3.13, "La6–O176": 2.86, "La7–O166": 3.0, "La8–O81": 2.35, "La14–O176": 3.1, "La17–O89": 2.35, "La18–O55": 2.66, "La19–O190": 2.67, "La24–O177": 2.6, "La25–O64": 2.74, "La31–O79": 2.6, "La31–O134": 2.44, "La31–S196": 3.06, "La32–O86": 3.08, "La34–O168": 2.52, "La36–O126": 2.68, "La36–O142": 2.75, "O126–S196": 1.62, "O142–S196": 1.59}, "broken_bonds_angstrom": {"La6–O137": 3.2, "La8–O168": 4.11, "La8–O195": 3.45, "La10–O81": 3.4, "La11–O168": 3.88, "La14–O79": 4.33, "La17–O48": 3.6, "La17–O142": 4.34, "La19–O131": 3.82, "La19–O177": 3.69, "La20–O126": 4.8, "La27–O55": 4.01, "La27–O142": 3.18, "La31–O126": 3.85, "La31–O142": 3.56, "La33–O81": 3.57, "La34–O64": 4.5}}, {"eV_higher": 2.02, "net_spin_moment_mu_B": 1, "new_bonds_angstrom": {"La2–O160": 2.92, "La8–O81": 2.37, "La14–O176": 3.05, "La17–O89": 2.47, "La18–O55": 2.57, "La31–O79": 2.48, "La31–O134": 2.54, "La36–S196": 2.78, "O126–S196": 1.71, "O142–S196": 1.73}, "broken_bonds_angstrom": {"La8–O168": 3.42, "La8–O195": 3.49, "La10–O81": 3.4, "La14–O79": 4.24, "La17–O142": 4.09, "La20–O126": 3.92, "La24–O62": 3.33, "La27–O55": 3.95, "La33–O81": 3.51}}]}, "charge +2": {"HSE06": [{"eV_higher": 0.25, "net_spin_moment_mu_B": 0, "new_bonds_angstrom": {"La1–O142": 2.7, "La3–S196": 3.28, "La6–O138": 2.95, "La7–O166": 3.02, "La8–O81": 2.5, "La9–O49": 2.83, "La11–O41": 2.61, "La11–O128": 3.06, "La12–O126": 2.51, "La13–O76": 2.58, "La13–O176": 2.72, "La14–O193": 2.57, "La17–O89": 2.38, "La18–O195": 2.35, "La19–O168": 2.49, "La19–O190": 2.67, "La20–O73": 2.71, "La23–O139": 2.47, "La24–O177": 2.36, "La24–S196": 3.53, "La25–O64": 2.81, "La28–O41": 2.6, "La31–O79": 2.67, "La31–O134": 2.54, "La31–S196": 3.22, "La32–O86": 3.03, "La34–O62": 2.45, "La34–O142": 2.48, "La34–O168": 2.5, "La36–O142": 2.51, "O142–S196": 1.7}, "broken_bonds_angstrom": {"La3–O195": 3.67, "La8–O168": 4.16, "La8–O195": 4.28, "La10–O195": 4.42, "La11–O58": 3.34, "La11–O168": 4.42, "La13–O41": 3.32, "La14–O76": 3.69, "La14–O79": 4.53, "La16–O137": 3.22, "La17–O48": 3.49, "La17–O142": 5.03, "La19–O131": 3.74, "La19–O177": 3.95, "La20–O178": 3.77, "La23–O81": 3.85, "La24–O142": 4.38, "La26–O193": 3.23, "La27–O142": 5.65, "La28–O177": 3.26, "La30–O51": 3.25, "La31–O142": 3.82, "La32–O139": 4.58, "La33–O41": 3.87, "La34–O64": 4.46, "La34–O126": 5.1}}], "r²SCAN": [{"eV_higher": 0.15, "net_spin_moment_mu_B": 0, "new_bonds_angstrom": {"La1–O142": 2.69, "La3–S196": 3.4, "La6–O138": 2.96, "La7–O166": 2.99, "La8–O81": 2.55, "La9–O49": 2.83, "La11–O41": 2.64, "La11–O128": 3.05, "La12–O126": 2.55, "La13–O76": 2.61, "La13–O176": 2.72, "La14–O193": 2.63, "La17–O89": 2.39, "La18–O195": 2.5, "La19–O190": 2.7, "La23–O139": 2.5, "La24–O177": 2.38, "La24–S196": 3.49, "La25–O64": 2.78, "La28–O41": 2.6, "La31–O79": 2.67, "La31–O134": 2.56, "La31–S196": 3.21, "La34–O142": 2.48, "La34–O168": 2.51, "La36–O142": 2.51, "O142–S196": 1.71}, "broken_bonds_angstrom": {"La8–O168": 4.19, "La8–O195": 4.06, "La11–O58": 3.22, "La11–O168": 4.31, "La13–O41": 3.34, "La14–O76": 3.57, "La14–O79": 4.54, "La17–O48": 3.5, "La17–O142": 5.02, "La19–O131": 3.64, "La19–O177": 3.88, "La20–O178": 3.27, "La23–O81": 3.78, "La24–O142": 4.32, "La26–O193": 3.17, "La27–O142": 5.61, "La28–O177": 3.2, "La30–O51": 3.18, "La31–O142": 3.79, "La32–O139": 4.47, "La33–O41": 3.82, "La34–O64": 4.46, "La34–O126": 5.0}}, {"eV_higher": 0.39, "net_spin_moment_mu_B": 0, "new_bonds_angstrom": {"La1–O142": 2.66, "La2–O160": 3.01, "La7–O166": 3.0, "La8–O81": 2.34, "La12–O126": 2.63, "La14–O176": 3.09, "La17–O89": 2.34, "La18–O55": 2.67, "La19–O190": 2.64, "La24–O177": 2.49, "La24–S196": 3.25, "La25–O64": 2.71, "La31–O79": 2.8, "La31–O134": 2.49, "La31–S196": 3.25, "La34–O142": 2.53, "La34–O168": 2.53, "La36–O142": 2.5, "O142–S196": 1.71}, "broken_bonds_angstrom": {"La8–O168": 4.05, "La8–O195": 3.5, "La10–O81": 3.46, "La11–O168": 3.82, "La14–O79": 4.27, "La17–O48": 3.59, "La17–O142": 5.0, "La19–O131": 3.9, "La19–O177": 3.77, "La24–O142": 4.13, "La27–O55": 3.96, "La27–O142": 5.35, "La31–O142": 3.77, "La33–O81": 3.61, "La34–O64": 4.52, "La34–O126": 4.85}}, {"eV_higher": 1.36, "net_spin_moment_mu_B": 0, "new_bonds_angstrom": {"La8–O81": 2.48, "La17–O89": 3.02, "La18–O55": 2.75, "La24–O177": 2.51, "La24–S196": 2.98, "La31–O134": 2.51, "La32–O86": 3.12, "La36–S196": 3.32, "O142–S196": 1.7}, "broken_bonds_angstrom": {"La8–O168": 3.73, "La8–O195": 3.45, "La19–O177": 3.52, "La24–O142": 3.84, "La27–O55": 3.82, "La34–O62": 4.11}}, {"eV_higher": 1.4, "net_spin_moment_mu_B": 0, "new_bonds_angstrom": {"La8–O81": 2.9, "La13–O76": 2.89, "La13–O176": 2.89, "La24–O177": 2.43, "La24–S196": 3.04, "La28–O41": 2.73, "La31–O134": 2.7, "La36–S196": 3.4, "O142–S196": 1.71}, "broken_bonds_angstrom": {"La8–O168": 3.53, "La13–O41": 3.27, "La19–O177": 3.56, "La24–O142": 3.9, "La24–O181": 3.37, "La28–O177": 3.41, "La33–O41": 3.4, "La34–O62": 4.14}}, {"eV_higher": 1.52, "net_spin_moment_mu_B": 0, "new_bonds_angstrom": {"La2–O160": 2.98, "La3–S196": 3.12, "La7–O166": 3.0, "La8–O81": 2.37, "La14–O176": 3.1, "La17–O89": 2.37, "La18–O55": 2.6, "La19–O190": 2.64, "La24–O177": 2.71, "La25–O64": 2.68, "La27–S196": 3.04, "La31–O79": 2.62, "La31–O134": 2.46, "La31–S196": 2.98, "La34–S196": 2.97, "La36–O126": 2.28, "La36–O142": 2.78, "O142–S196": 1.7}, "broken_bonds_angstrom": {"La8–O168": 3.71, "La8–O195": 3.87, "La10–O81": 3.28, "La14–O79": 4.21, "La16–O87": 3.18, "La17–O48": 3.41, "La17–O142": 4.15, "La19–O131": 4.01, "La19–O177": 3.6, "La20–O126": 5.34, "La27–O55": 4.17, "La31–O126": 4.28, "La31–O142": 3.33, "La33–O81": 3.54, "La34–O64": 4.17}}, {"eV_higher": 1.79, "net_spin_moment_mu_B": 0, "new_bonds_angstrom": {"La2–O160": 2.89, "La8–O81": 2.5, "La10–O195": 2.88, "La14–O56": 2.84, "La14–O176": 3.14, "La17–O89": 3.03, "La18–O55": 3.01, "La24–S196": 3.02, "La31–O79": 2.47, "La34–S196": 2.8, "La35–O178": 2.78, "La36–S196": 2.81, "O126–S196": 1.69}, "broken_bonds_angstrom": {"La8–O178": 3.4, "La10–O81": 3.2, "La14–O79": 4.11, "La20–O126": 3.74, "La24–O62": 3.54, "La27–O55": 3.59, "La33–O81": 3.33}}, {"eV_higher": 2.68, "net_spin_moment_mu_B": 0, "new_bonds_angstrom": {"La2–O160": 2.9, "La8–O81": 2.4, "La10–O195": 2.83, "La14–O56": 2.78, "La14–O176": 3.05, "La24–S196": 3.06, "La31–O79": 3.06, "La31–O134": 2.66, "La34–S196": 2.85, "La36–O142": 2.45, "La36–S196": 3.02, "O63–S196": 1.76}, "broken_bonds_angstrom": {"La8–O168": 3.87, "La8–O195": 3.34, "La10–O81": 3.48, "La14–O79": 4.31, "La17–O142": 3.19, "La19–O168": 3.8, "La22–O137": 3.28, "La27–O142": 4.29, "La33–O81": 3.24, "La34–O62": 4.75, "La34–O63": 3.19}}, {"eV_higher": 2.78, "net_spin_moment_mu_B": 2, "new_bonds_angstrom": {"La7–O166": 2.87, "La8–O81": 2.59, "La11–O41": 2.98, "La12–O126": 2.56, "La13–O76": 2.8, "La13–O176": 2.79, "La18–O195": 2.66, "La19–O190": 2.82, "La24–O177": 2.45, "La24–S196": 3.18, "La25–O64": 2.7, "La31–O134": 2.68, "La31–S196": 3.26, "La34–O168": 2.38, "La34–S196": 3.12, "La36–S196": 3.19}, "broken_bonds_angstrom": {"La8–O168": 4.1, "La8–O195": 4.0, "La11–O168": 4.1, "La13–O41": 3.39, "La19–O131": 3.49, "La19–O177": 3.79, "La24–O142": 4.34, "La27–O55": 3.7, "La28–O177": 3.17, "La34–O64": 4.66, "La34–O126": 4.95}}]}, "charge +1": {"HSE06": [{"eV_higher": 0.04, "net_spin_moment_mu_B": 1, "new_bonds_angstrom": {"La1–O142": 2.5, "La7–O166": 3.02, "La8–O81": 2.49, "La11–O41": 3.07, "La12–O126": 2.53, "La13–O76": 2.82, "La13–O176": 2.78, "La17–O89": 2.27, "La18–O195": 2.65, "La19–O168": 2.46, "La19–O190": 2.55, "La20–O73": 2.6, "La24–O177": 2.41, "La24–S196": 3.31, "La25–O64": 2.67, "La27–S196": 3.23, "La31–O134": 2.42, "La31–S196": 3.33, "La34–O62": 2.62, "La34–O142": 2.39, "La34–O168": 2.67, "La36–O142": 2.35}, "broken_bonds_angstrom": {"La3–O89": 3.31, "La8–O168": 3.96, "La8–O195": 4.1, "La10–O195": 4.43, "La11–O168": 3.98, "La13–O41": 3.38, "La17–O48": 3.65, "La17–O142": 4.93, "La19–O131": 3.68, "La19–O177": 3.97, "La20–O178": 3.35, "La24–O142": 4.59, "La27–O55": 3.71, "La27–O142": 5.76, "La28–O177": 3.19, "La31–O142": 3.94, "La34–O64": 4.5, "La34–O126": 4.8}}], "r²SCAN": [{"eV_higher": 0.05, "net_spin_moment_mu_B": 1, "new_bonds_angstrom": {"La1–O142": 2.49, "La3–S196": 3.49, "La7–O166": 2.98, "La8–O81": 2.48, "La11–O41": 2.96, "La12–O126": 2.53, "La13–O76": 2.85, "La13–O176": 2.81, "La17–O89": 2.32, "La18–O195": 2.7, "La19–O190": 2.61, "La23–O153": 2.91, "La24–O177": 2.41, "La24–S196": 3.31, "La25–O64": 2.69, "La27–S196": 3.17, "La31–O134": 2.47, "La31–S196": 3.33, "La34–O142": 2.39, "La34–O168": 2.67, "La36–O142": 2.35}, "broken_bonds_angstrom": {"La8–O168": 4.07, "La8–O195": 4.01, "La11–O168": 4.0, "La13–O41": 3.36, "La17–O48": 3.65, "La17–O142": 4.89, "La19–O131": 3.6, "La19–O153": 3.53, "La19–O177": 3.92, "La24–O142": 4.58, "La27–O55": 3.79, "La27–O142": 5.73, "La31–O142": 3.96, "La34–O64": 4.43, "La34–O126": 4.82}}, {"eV_higher": 0.62, "net_spin_moment_mu_B": 1, "new_bonds_angstrom": {"La7–O166": 2.89, "La8–O81": 2.64, "La11–O41": 2.85, "La12–O126": 2.55, "La13–O76": 2.77, "La13–O176": 2.83, "La18–O195": 2.64, "La19–O190": 2.73, "La23–O142": 2.56, "La24–O177": 2.46, "La24–S196": 3.39, "La25–O64": 2.73, "La31–O134": 2.63, "La31–S196": 3.21, "La34–O168": 2.4, "La34–S196": 2.94, "La36–S196": 3.09}, "broken_bonds_angstrom": {"La8–O168": 4.1, "La8–O195": 3.94, "La11–O168": 4.15, "La13–O41": 3.3, "La19–O131": 3.69, "La19–O177": 3.8, "La23–O81": 3.19, "La24–O142": 4.65, "La27–O55": 3.77, "La34–O64": 4.61, "La34–O126": 5.01}}, {"eV_higher": 0.78, "net_spin_moment_mu_B": 1, "new_bonds_angstrom": {"La7–O166": 2.89, "La8–O81": 2.59, "La11–O41": 3.15, "La12–O126": 2.65, "La13–O76": 2.84, "La13–O176": 2.83, "La18–O195": 2.78, "La19–O190": 2.86, "La23–O142": 2.97, "La24–O177": 2.49, "La24–S196": 3.08, "La25–O64": 2.74, "La31–O134": 2.77, "La31–S196": 3.16, "La34–O168": 2.41, "La34–S196": 3.32, "La36–S196": 3.1}, "broken_bonds_angstrom": {"La8–O168": 4.13, "La8–O195": 3.93, "La11–O168": 4.02, "La13–O41": 3.37, "La19–O131": 3.38, "La19–O177": 3.79, "La24–O142": 4.44, "La27–O55": 3.84, "La28–O177": 3.17, "La34–O64": 4.55, "La34–O126": 4.79}}, {"eV_higher": 0.9, "net_spin_moment_mu_B": 1, "new_bonds_angstrom": {"La8–O81": 2.5, "La18–O55": 2.78, "La24–O177": 2.59, "La24–S196": 2.94, "La31–O134": 2.68, "La31–S196": 3.02, "La34–S196": 3.17, "La36–S196": 3.13}, "broken_bonds_angstrom": {"La8–O168": 3.73, "La8–O195": 3.47, "La19–O177": 3.46, "La24–O142": 4.13, "La27–O55": 3.92, "La34–O62": 4.25}}, {"eV_higher": 1.07, "net_spin_moment_mu_B": 1, "new_bonds_angstrom": {"La7–O166": 2.97, "La8–O81": 2.66, "La13–O76": 2.84, "La13–O176": 2.89, "La17–O89": 2.96, "La23–O142": 2.8, "La24–O177": 2.43, "La24–S196": 2.91, "La31–S196": 3.15, "La34–S196": 3.0, "La35–O178": 3.06, "La36–S196": 3.46}, "broken_bonds_angstrom": {"La8–O168": 3.4, "La13–O41": 3.59, "La19–O177": 3.65, "La24–O142": 4.35, "La27–O55": 3.47, "La28–O177": 3.18, "La34–O62": 3.93}}, {"eV_higher": 1.39, "net_spin_moment_mu_B": 1, "new_bonds_angstrom": {"La1–S196": 3.11, "La24–S196": 2.96, "La31–S196": 2.94, "La34–S196": 2.79, "La36–S196": 2.79}, "broken_bonds_angstrom": {"La24–O62": 3.15, "La34–O126": 3.56}}, {"eV_higher": 1.44, "net_spin_moment_mu_B": 1, "new_bonds_angstrom": {"La24–S196": 2.94, "La31–S196": 2.99, "La34–S196": 2.8, "La36–S196": 2.74}, "broken_bonds_angstrom": {"La24–O181": 3.38, "La34–O62": 3.5}}]}, "charge 0": {"r²SCAN": [{"eV_higher": 0.39, "net_spin_moment_mu_B": 0, "new_bonds_angstrom": {"La7–O166": 2.94, "La8–O81": 2.43, "La12–O126": 2.59, "La17–O89": 2.58, "La18–O55": 2.65, "La19–O190": 2.69, "La23–O142": 2.39, "La24–O177": 2.57, "La24–S196": 3.2, "La25–O64": 2.78, "La31–O134": 2.58, "La31–S196": 3.28, "La34–O168": 2.35, "La34–S196": 2.97, "La35–O178": 2.68, "La36–S196": 3.0}, "broken_bonds_angstrom": {"La8–O168": 4.09, "La8–O178": 3.54, "La11–O168": 4.06, "La17–O48": 3.58, "La19–O131": 3.54, "La19–O177": 3.82, "La24–O142": 4.83, "La27–O55": 4.17, "La31–O142": 3.4, "La33–O81": 3.18, "La34–O64": 4.55, "La34–O126": 4.92}}, {"eV_higher": 0.68, "net_spin_moment_mu_B": 0, "new_bonds_angstrom": {"La8–O81": 2.7, "La13–O76": 2.86, "La13–O176": 2.93, "La23–O142": 2.66, "La24–O177": 2.54, "La24–S196": 2.91, "La31–S196": 2.94, "La34–S196": 2.95, "La36–S196": 2.9}, "broken_bonds_angstrom": {"La8–O168": 3.4, "La13–O41": 3.59, "La19–O177": 3.45, "La23–O81": 3.15, "La24–O142": 4.39, "La27–O55": 3.37, "La34–O62": 4.24}}, {"eV_higher": 0.91, "net_spin_moment_mu_B": 0, "new_bonds_angstrom": {"La7–O166": 2.93, "La8–O81": 2.58, "La17–O89": 2.79, "La18–O55": 2.95, "La23–O142": 2.57, "La24–O177": 2.51, "La24–S196": 2.84, "La25–O64": 2.71, "La31–S196": 2.93, "La34–S196": 2.95, "La35–O178": 2.75, "La36–S196": 2.9}, "broken_bonds_angstrom": {"La8–O168": 3.23, "La8–O178": 3.42, "La19–O177": 3.53, "La24–O62": 4.01, "La24–O142": 4.33, "La27–O55": 3.9, "La34–O64": 4.05}}, {"eV_higher": 1.01, "net_spin_moment_mu_B": 0, "new_bonds_angstrom": {"La1–S196": 3.21, "La24–S196": 2.87, "La31–S196": 2.98, "La34–S196": 2.79, "La36–S196": 2.7}, "broken_bonds_angstrom": {"La8–O168": 3.18, "La34–O126": 3.98}}, {"eV_higher": 1.08, "net_spin_moment_mu_B": 0, "new_bonds_angstrom": {"La1–S196": 3.37, "La24–S196": 2.86, "La31–S196": 3.03, "La34–S196": 2.82, "La36–S196": 2.66}, "broken_bonds_angstrom": {"La24–O181": 3.57, "La34–O62": 3.86, "La36–O70": 3.38}}]}, "charge −1": {"HSE06": [{"eV_higher": 0.09, "net_spin_moment_mu_B": 1, "new_bonds_angstrom": {"La8–O81": 2.69, "La13–O76": 2.84, "La13–O176": 2.95, "La17–O89": 3.06, "La19–O168": 2.48, "La20–O73": 2.71, "La23–O142": 2.63, "La24–O177": 2.54, "La24–S196": 2.9, "La31–S196": 2.96, "La34–S196": 2.96, "La35–O178": 3.02, "La36–S196": 2.88}, "broken_bonds_angstrom": {"La13–O41": 3.69, "La14–O76": 3.36, "La19–O177": 3.42, "La23–O81": 3.26, "La24–O142": 4.38, "La27–O55": 3.4}}], "r²SCAN": [{"eV_higher": 0.14, "net_spin_moment_mu_B": 1, "new_bonds_angstrom": {"La8–O81": 2.73, "La13–O76": 2.84, "La13–O176": 2.96, "La17–O89": 2.97, "La23–O142": 2.62, "La24–O177": 2.53, "La24–S196": 2.9, "La31–S196": 2.97, "La34–S196": 2.95, "La35–O178": 2.89, "La36–S196": 2.91}, "broken_bonds_angstrom": {"La8–O178": 3.18, "La13–O41": 3.58, "La19–O177": 3.38, "La23–O81": 3.21, "La24–O142": 4.42, "La27–O55": 3.49, "La34–O62": 4.67}}]}}, "run_times": ["r²SCAN relaxation in our DFT code, 16 runs (194 to 195 atoms): 83 to 1,485 s each on 16 vCPUs (AMD EPYC, AMD EPYC 9755, Intel Xeon, Intel Xeon 6975P-C, Intel Xeon Platinum 8488C).", "search of the defect's forms with the learned potential PET-MAD, 4 runs (194 to 195 atoms): 143 to 297 s each on 16 vCPUs (AMD EPYC, Intel Xeon).", "r²SCAN single point with a search for lower states in our DFT code, 4 runs (194 to 195 atoms): 114 to 1,435 s each on 16 vCPUs (AMD EPYC, AMD EPYC 9755).", "r²SCAN rough single points on the proposed forms in our DFT code, 6 runs (194 to 195 atoms): 52 to 279 s each on 16 vCPUs (AMD EPYC 9755, Intel Xeon).", "relaxations with a learned potential, and not DFT, 22 runs (194 to 195 atoms): 6 to 18 s each on one shared H100.", "HSE06 relaxation in our DFT code, 8 runs (194 to 195 atoms): 438 to 4,666 s each on 16 vCPUs (AMD EPYC, AMD EPYC 9755, Intel Xeon).", "HSE06 single point with a search for lower states in our DFT code (195 atoms): 28 s on one H200.", "HSE06 single point with a search for lower states in our DFT code, 3 runs (194 atoms): 490 to 1,135 s each on 32 vCPUs (AMD EPYC, Intel Xeon).", "r²SCAN relaxation in our DFT code, 82 runs (195 atoms): 13 to 51 s each on one H100.", "r²SCAN single point with a search for lower states in our DFT code, 17 runs (195 atoms): 12 to 31 s each on one H100.", "HSE06 relaxation in our DFT code, 17 runs (195 atoms): 19 to 71 s each on one H100.", "HSE06 single point with a search for lower states in our DFT code, 10 runs (195 atoms): 30 to 82 s each on one H100.", "HISS single point with a search for lower states in our DFT code, 3 runs (194 atoms): 544 to 1,675 s each on 32 vCPUs (AMD EPYC, Intel Xeon).", "HISS single point with a search for lower states in our DFT code (195 atoms): 43 s on one H200.", "TASK single point with a search for lower states in our DFT code, 4 runs (194 to 195 atoms): 116 to 3,155 s each on 16 vCPUs (AMD EPYC, Intel Xeon).", "HISS single point with a search for lower states in our DFT code, 9 runs (195 atoms): 44 to 103 s each on one H100.", "TASK single point with a search for lower states in our DFT code, 9 runs (195 atoms): 12 to 32 s each on one H100."]}